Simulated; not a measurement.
{"material": "Ir in hcp Co at 750 K", "family": "solutes at the grain boundaries of liners, plugs and other chip metals", "design": {"metal": "hcp Co", "solute": "Ir", "kelvin": 750}, "subject": "A solute's segregation to high-angle grain boundaries of a metal", "method": "The DFT code: r²SCAN with PAW at 420 eV and Gaussian smearing of 0.2 eV, extrapolated to none, with spin where the host is Co, and a starting spin on solutes that may keep one. One solute lies in a crystal of 96 to 128 atoms, or at one of three high-angle boundaries in a periodic bicrystal of 80 to 112. The learned potential PET-OMat (or PET-MAD, for Ti, and for O and F in Co, Mo and W) picks up to four sites at each, and DFT relaxes them. The boundaries' widths, the harmonic vibrations and the thermal expansion come from such a potential. White and Coghlan's isotherm combines the sites. Each energy is corrected, from DFT's stress, for the strain that the cell would release if the grain could swell or the boundary widen. The boundary's stiffness is the potential's.", "check_against_measurements": {"summary": "No usable free energy of one solute was found measured in any of these metals, so the checks are on others. On fourteen pairs in Cu, Ni, Al, Pt and Nb, the change between two solutes was 0.28 eV off, against 0.46 for predicting no change, and on ten in Fe it was 0.55 against 0.35, mostly since P and S were 1.1 and 0.7 eV too strong, with nearly every large change in the right direction. The measured values were about 0.6 of ours, so the error grows with the strength. Four pairs in hcp metals were checked, which is too few for a verdict. Ca and Y in Mg (−0.37 and −0.25 eV) were near the −0.32 and −0.27 that we derived from single boundaries' profiles (Mouhib 2024, whose own value from the peak is about −0.16, and Robson 2016). Co and Cr in Zr were too strong by 1.2 and 0.5 eV, against tracer diffusion's −0.07 and 0 (Corvalán Moya 2007), and the cause is unchecked. In an as-grown Ru film, which needn't be at equilibrium, one impurity that segregates in our calculation wasn't enriched at the boundaries (Wang and co-workers). Nothing checks the deepest site or the added volume, and the clean boundaries' energies, which the reports print, failed a check against hot metals, by threefold in W and Mo.", "properties": {"free energy of segregation to the boundaries": {"bar": "unchecked", "least_change_taken_as_resolved": "0.7 eV"}}, "failed": {"a clean boundary's energy": "an error in a change of 0.60 in the logarithm, against a bar of 0.30 and 0.50 for predicting no change"}}, "limits": "Three ordered boundaries stand for a polycrystal's. The sites fill independently, so solutes neither attract nor repel one another, beyond their own images 5 to 10 Å away. Whether the solute would dissolve or precipitate isn't tested. A site is set aside if the boundary rebuilds around it and stays so without the solute. In the small cell one grain can slide about 1 Å towards a solute. Such sites are kept, and their number is rough. A solute with no preference comes out near −0.05 eV, since the sites that are counted can make several monolayers. The boundaries in Ti, hcp Co and Au include twins or other boundaries of low energy, since some that are more general rebuild in the potential. r²SCAN in the DFT code gives hcp Co a fault of −75 mJ/m², against a measured 27 (Korner 1983), and magnetises Pd, which is held nonmagnetic here. The causes are unchecked. A solute with spin starts from one state in each cell, and no lower one is sought. In test cells of non-magnetic metals, of which only Cu's had a grain boundary, other starts lowered none by more than 0.13 eV, except Co in Au (0.7 eV). At the twist boundaries of Ti and hcp Co, the k-mesh lacks some of the cell's symmetry along its long axis, which the DFT code may warn of. The effect wasn't measured.", "values": [{"property": "volume that one dissolved atom adds", "value": 5.014, "unit": "Å³"}, {"property": "free energy of segregation to the boundaries", "value": -0.136, "unit": "eV"}, {"property": "segregation energy at the deepest site that was calculated", "value": -0.235, "unit": "eV"}], "free_energy_of_segregation_eV_by_kelvin": {"400": -0.128, "500": -0.127, "600": -0.13, "700": -0.133, "800": -0.139, "900": -0.145}, "report": "Co is hcp here, with a = 2.471 Å, c = 4.017 Å and a bulk modulus of 233 GPa, and is ferromagnetic, with 1.88 µB an atom.\nIn the grain, Ir (in place of one Co, 12 neighbours at 2.51–2.52 Å and the next at 3.49, +0.7 µB) changes the volume by +5.01 Å³, or +47% of one Co atom's. The learned potential PET-OMat relaxed that cell, and r²SCAN relaxed it further.\nThe energy to move one Ir from the grain to each site, without vibrations, so that a negative one attracts it. The learned potential PET-OMat picked and first relaxed these sites, and r²SCAN in the DFT code relaxed them further wherever its forces asked for that. A site's number names a place in that clean boundary, and is the same for every solute in this metal. Its count can take in other sites that are nearly alike.\n  (11-22) twin, clean 0.46 J/m² at 0 K:\n    -0.21 eV, counted as 9.9 sites/nm² (in place of one Co, 0.0 Å from site 3, with like sites only 2.48 Å apart, 12 neighbours at 2.52–2.58 Å and the next at 3.45, +0.7 µB)\n    -0.04 eV, counted as 19.8 sites/nm² (in place of one Co, 0.0 Å from site 2, with like sites only 2.46 Å apart, 12 neighbours at 2.49–2.56 Å and the next at 3.43, +0.6 µB)\n    -0.03 eV, counted as 29.7 sites/nm² (in place of one Co, 0.0 Å from site 5, with like sites only 2.46 Å apart, 12 neighbours at 2.51–2.54 Å and the next at 3.46, +0.7 µB)\n    Sites set aside, since the metal stayed rebuilt in the potential once the solute was gone: 2.\n  (10-13) twin, clean 0.31 J/m² at 0 K:\n    -0.24 eV, counted as 5.3 sites/nm² (in place of one Co, 0.0 Å from site 4, with like sites only 2.47 Å apart, 12 neighbours at 2.52–2.58 Å and the next at 3.49, +0.7 µB)\n    -0.04 eV, counted as 21.4 sites/nm² (in place of one Co, 0.0 Å from site 3, with like sites only 2.47 Å apart, 12 neighbours at 2.47–2.56 Å and the next at 3.44, +0.7 µB)\n    -0.01 eV, counted as 21.4 sites/nm² (in place of one Co, 0.0 Å from site 9, with like sites only 2.47 Å apart, 12 neighbours at 2.49–2.53 Å and the next at 3.46, +0.6 µB)\n  Σ7(0001) twist, clean 0.39 J/m² at 0 K:\n    +0.10 eV, counted as 16.2 sites/nm² (in place of one Co, 0.0 Å from site 5, with like sites only 2.46 Å apart, 12 neighbours at 2.48–2.54 Å and the next at 3.44, +0.6 µB)\n    +0.16 eV, counted as 32.4 sites/nm² (in place of one Co, 0.0 Å from site 2, with like sites only 2.35 Å apart, 13 neighbours at 2.44–3.05 Å and the next at 3.49, +0.7 µB)\n    +0.16 eV, counted as 48.6 sites/nm² (in place of one Co, 0.0 Å from site 3, 12 neighbours at 2.47–2.55 Å and the next at 3.47, +0.7 µB)\n    Sites set aside, since the metal stayed rebuilt in the potential once the solute was gone: 1.\nTo the three boundaries together, at 750 K and a quarter of a monolayer, the free energy of segregation is -0.14 eV. It would be -0.14 without the vibrations and thermal expansion, which are the learned potential's, on the structures that it relaxed.", "cells": [{"cell": "clean grain", "dft_version": "0.2.0", "k_mesh": [7, 7, 5], "energy_eV": -492626.2541884353, "stress_GPa": [[-0.0817, 0.0, -0.0], [0.0, -0.0817, -0.0], [-0.0, -0.0, -0.3744]], "total_site_moment_bohr_magnetons": 180.86, "start_made_by": "the ideal lattice", "start_angstrom": {"symbols": ["Co", "Co", "Co", "Co", "Co", "Co", "Co", "Co", "Co", "Co", "Co", "Co", "Co", "Co", "Co", "Co", "Co", "Co", "Co", "Co", "Co", "Co", "Co", "Co", "Co", "Co", "Co", "Co", "Co", "Co", "Co", "Co", "Co", "Co", "Co", "Co", "Co", "Co", "Co", "Co", "Co", "Co", "Co", "Co", "Co", "Co", "Co", "Co", "Co", "Co", "Co", "Co", "Co", "Co", "Co", "Co", "Co", "Co", "Co", "Co", "Co", "Co", "Co", "Co", "Co", "Co", "Co", "Co", "Co", "Co", "Co", "Co", "Co", "Co", "Co", "Co", "Co", "Co", "Co", "Co", "Co", "Co", "Co", "Co", "Co", "Co", "Co", "Co", "Co", "Co", "Co", "Co", "Co", "Co", "Co", "Co"], "cell": [[9.8848, 0.0, 0.0], [-4.9424, 8.560488, 0.0], [0.0, 0.0, 12.0507]], "positions": [[0.0, 0.0, 0.0], [0.0, 1.426748, 2.00845], [0.0, 0.0, 4.0169], [0.0, 1.426748, 6.02535], [0.0, 0.0, 8.0338], [0.0, 1.426748, 10.04225], [-1.2356, 2.140122, 0.0], [-1.2356, 3.56687, 2.00845], [-1.2356, 2.140122, 4.0169], [-1.2356, 3.56687, 6.02535], [-1.2356, 2.140122, 8.0338], [-1.2356, 3.56687, 10.04225], [-2.4712, 4.280244, 0.0], [-2.4712, 5.706992, 2.00845], [-2.4712, 4.280244, 4.0169], [-2.4712, 5.706992, 6.02535], [-2.4712, 4.280244, 8.0338], [-2.4712, 5.706992, 10.04225], [-3.7068, 6.420366, 0.0], [-3.7068, 7.847114, 2.00845], [-3.7068, 6.420366, 4.0169], [-3.7068, 7.847114, 6.02535], [-3.7068, 6.420366, 8.0338], [-3.7068, 7.847114, 10.04225], [2.4712, 0.0, 0.0], [2.4712, 1.426748, 2.00845], [2.4712, 0.0, 4.0169], [2.4712, 1.426748, 6.02535], [2.4712, 0.0, 8.0338], [2.4712, 1.426748, 10.04225], [1.2356, 2.140122, 0.0], [1.2356, 3.56687, 2.00845], [1.2356, 2.140122, 4.0169], [1.2356, 3.56687, 6.02535], [1.2356, 2.140122, 8.0338], [1.2356, 3.56687, 10.04225], [0.0, 4.280244, 0.0], [0.0, 5.706992, 2.00845], [0.0, 4.280244, 4.0169], [0.0, 5.706992, 6.02535], [0.0, 4.280244, 8.0338], [0.0, 5.706992, 10.04225], [-1.2356, 6.420366, 0.0], [-1.2356, 7.847114, 2.00845], [-1.2356, 6.420366, 4.0169], [-1.2356, 7.847114, 6.02535], [-1.2356, 6.420366, 8.0338], [-1.2356, 7.847114, 10.04225], [4.9424, 0.0, 0.0], [4.9424, 1.426748, 2.00845], [4.9424, 0.0, 4.0169], [4.9424, 1.426748, 6.02535], [4.9424, 0.0, 8.0338], [4.9424, 1.426748, 10.04225], [3.7068, 2.140122, 0.0], [3.7068, 3.56687, 2.00845], [3.7068, 2.140122, 4.0169], [3.7068, 3.56687, 6.02535], [3.7068, 2.140122, 8.0338], [3.7068, 3.56687, 10.04225], [2.4712, 4.280244, 0.0], [2.4712, 5.706992, 2.00845], [2.4712, 4.280244, 4.0169], [2.4712, 5.706992, 6.02535], [2.4712, 4.280244, 8.0338], [2.4712, 5.706992, 10.04225], [1.2356, 6.420366, 0.0], [1.2356, 7.847114, 2.00845], [1.2356, 6.420366, 4.0169], [1.2356, 7.847114, 6.02535], [1.2356, 6.420366, 8.0338], [1.2356, 7.847114, 10.04225], [7.4136, 0.0, 0.0], [7.4136, 1.426748, 2.00845], [7.4136, 0.0, 4.0169], [7.4136, 1.426748, 6.02535], [7.4136, 0.0, 8.0338], [7.4136, 1.426748, 10.04225], [6.178, 2.140122, 0.0], [6.178, 3.56687, 2.00845], [6.178, 2.140122, 4.0169], [6.178, 3.56687, 6.02535], [6.178, 2.140122, 8.0338], [6.178, 3.56687, 10.04225], [4.9424, 4.280244, 0.0], [4.9424, 5.706992, 2.00845], [4.9424, 4.280244, 4.0169], [4.9424, 5.706992, 6.02535], [4.9424, 4.280244, 8.0338], [4.9424, 5.706992, 10.04225], [3.7068, 6.420366, 0.0], [3.7068, 7.847114, 2.00845], [3.7068, 6.420366, 4.0169], [3.7068, 7.847114, 6.02535], [3.7068, 6.420366, 8.0338], [3.7068, 7.847114, 10.04225]]}, "relaxed_by_dft_angstrom": {"symbols": ["Co", "Co", "Co", "Co", "Co", "Co", "Co", "Co", "Co", "Co", "Co", "Co", "Co", "Co", "Co", "Co", "Co", "Co", "Co", "Co", "Co", "Co", "Co", "Co", "Co", "Co", "Co", "Co", "Co", "Co", "Co", "Co", "Co", "Co", "Co", "Co", "Co", "Co", "Co", "Co", "Co", "Co", "Co", "Co", "Co", "Co", "Co", "Co", "Co", "Co", "Co", "Co", "Co", "Co", "Co", "Co", "Co", "Co", "Co", "Co", "Co", "Co", "Co", "Co", "Co", "Co", "Co", "Co", "Co", "Co", "Co", "Co", "Co", "Co", "Co", "Co", "Co", "Co", "Co", "Co", "Co", "Co", "Co", "Co", "Co", "Co", "Co", "Co", "Co", "Co", "Co", "Co", "Co", "Co", "Co", "Co"], "cell": [[9.8848, 0.0, 0.0], [-4.9424, 8.560488, 0.0], [0.0, 0.0, 12.0507]], "positions": [[-0.0, 0.0, -0.0], [-0.0, 1.426748, 2.00845], [-0.0, 0.0, 4.0169], [-0.0, 1.426748, 6.02535], [-0.0, 0.0, 8.0338], [-0.0, 1.426748, 10.04225], [-1.2356, 2.140122, -0.0], [-1.2356, 3.56687, 2.00845], [-1.2356, 2.140122, 4.0169], [-1.2356, 3.56687, 6.02535], [-1.2356, 2.140122, 8.0338], [-1.2356, 3.56687, 10.04225], [-2.4712, 4.280244, -0.0], [-2.4712, 5.706992, 2.00845], [-2.4712, 4.280244, 4.0169], [-2.4712, 5.706992, 6.02535], [-2.4712, 4.280244, 8.0338], [-2.4712, 5.706992, 10.04225], [-3.7068, 6.420366, -0.0], [-3.7068, 7.847114, 2.00845], [-3.7068, 6.420366, 4.0169], [-3.7068, 7.847114, 6.02535], [-3.7068, 6.420366, 8.0338], [-3.7068, 7.847114, 10.04225], [2.4712, 0.0, -0.0], [2.4712, 1.426748, 2.00845], [2.4712, 0.0, 4.0169], [2.4712, 1.426748, 6.02535], [2.4712, 0.0, 8.0338], [2.4712, 1.426748, 10.04225], [1.2356, 2.140122, -0.0], [1.2356, 3.56687, 2.00845], [1.2356, 2.140122, 4.0169], [1.2356, 3.56687, 6.02535], [1.2356, 2.140122, 8.0338], [1.2356, 3.56687, 10.04225], [-0.0, 4.280244, -0.0], [-0.0, 5.706992, 2.00845], [-0.0, 4.280244, 4.0169], [-0.0, 5.706992, 6.02535], [-0.0, 4.280244, 8.0338], [-0.0, 5.706992, 10.04225], [-1.2356, 6.420366, -0.0], [-1.2356, 7.847114, 2.00845], [-1.2356, 6.420366, 4.0169], [-1.2356, 7.847114, 6.02535], [-1.2356, 6.420366, 8.0338], [-1.2356, 7.847114, 10.04225], [4.9424, 0.0, -0.0], [4.9424, 1.426748, 2.00845], [4.9424, 0.0, 4.0169], [4.9424, 1.426748, 6.02535], [4.9424, 0.0, 8.0338], [4.9424, 1.426748, 10.04225], [3.7068, 2.140122, -0.0], [3.7068, 3.56687, 2.00845], [3.7068, 2.140122, 4.0169], [3.7068, 3.56687, 6.02535], [3.7068, 2.140122, 8.0338], [3.7068, 3.56687, 10.04225], [2.4712, 4.280244, -0.0], [2.4712, 5.706992, 2.00845], [2.4712, 4.280244, 4.0169], [2.4712, 5.706992, 6.02535], [2.4712, 4.280244, 8.0338], [2.4712, 5.706992, 10.04225], [1.2356, 6.420366, -0.0], [1.2356, 7.847114, 2.00845], [1.2356, 6.420366, 4.0169], [1.2356, 7.847114, 6.02535], [1.2356, 6.420366, 8.0338], [1.2356, 7.847114, 10.04225], [7.4136, 0.0, -0.0], [7.4136, 1.426748, 2.00845], [7.4136, 0.0, 4.0169], [7.4136, 1.426748, 6.02535], [7.4136, 0.0, 8.0338], [7.4136, 1.426748, 10.04225], [6.178, 2.140122, -0.0], [6.178, 3.56687, 2.00845], [6.178, 2.140122, 4.0169], [6.178, 3.56687, 6.02535], [6.178, 2.140122, 8.0338], [6.178, 3.56687, 10.04225], [4.9424, 4.280244, -0.0], [4.9424, 5.706992, 2.00845], [4.9424, 4.280244, 4.0169], [4.9424, 5.706992, 6.02535], [4.9424, 4.280244, 8.0338], [4.9424, 5.706992, 10.04225], [3.7068, 6.420366, -0.0], [3.7068, 7.847114, 2.00845], [3.7068, 6.420366, 4.0169], [3.7068, 7.847114, 6.02535], [3.7068, 6.420366, 8.0338], [3.7068, 7.847114, 10.04225]]}}, {"cell": "grain with one Ir", "site": "in place of one Co, 12 neighbours at 2.51–2.52 Å and the next at 3.49, +0.7 µB", "energy_from_the_grain_eV": 0.0, "dft_version": "0.2.0", "k_mesh": [7, 7, 5], "energy_eV": -499443.42241528555, "stress_GPa": [[-1.2734, -0.0, -0.0], [-0.0, -1.2734, -0.0], [-0.0, -0.0, -1.4218]], "total_site_moment_bohr_magnetons": 179.75, "start_made_by": "relaxation in the learned potential PET-OMat", "start_angstrom": {"symbols": ["Ir", "Co", "Co", "Co", "Co", "Co", "Co", "Co", "Co", "Co", "Co", "Co", "Co", "Co", "Co", "Co", "Co", "Co", "Co", "Co", "Co", "Co", "Co", "Co", "Co", "Co", "Co", "Co", "Co", "Co", "Co", "Co", "Co", "Co", "Co", "Co", "Co", "Co", "Co", "Co", "Co", "Co", "Co", "Co", "Co", "Co", "Co", "Co", "Co", "Co", "Co", "Co", "Co", "Co", "Co", "Co", "Co", "Co", "Co", "Co", "Co", "Co", "Co", "Co", "Co", "Co", "Co", "Co", "Co", "Co", "Co", "Co", "Co", "Co", "Co", "Co", "Co", "Co", "Co", "Co", "Co", "Co", "Co", "Co", "Co", "Co", "Co", "Co", "Co", "Co", "Co", "Co", "Co", "Co", "Co", "Co"], "cell": [[9.8848, 0.0, 0.0], [-4.9424, 8.560488, 0.0], [0.0, 0.0, 12.0507]], "positions": [[0.000944, 0.003896, 0.004883], [0.000944, 1.45437, 2.051578], [0.000944, 0.003896, 4.032423], [0.000944, 1.432769, 6.030233], [0.000944, 0.003896, 8.028044], [0.000944, 1.45437, 10.008888], [-1.253134, 2.180892, 0.004883], [-1.235432, 3.575745, 2.018618], [-1.238737, 2.146756, 4.028529], [-1.234671, 3.572641, 6.030233], [-1.238737, 2.146756, 8.031937], [-1.235432, 3.575745, 10.041848], [-2.469215, 4.284741, 0.004883], [-2.466332, 5.707726, 2.018618], [-2.471121, 4.283641, 4.023919], [-2.46864, 5.709937, 6.030233], [-2.471121, 4.283641, 8.036548], [-2.466332, 5.707726, 10.041848], [-3.683161, 6.389823, 0.004883], [-3.685309, 7.839147, 2.051578], [-3.705526, 6.41936, 4.028529], [-3.704016, 7.849948, 6.030233], [-3.705526, 6.41936, 8.031937], [-3.685309, 7.839147, 10.008888], [2.513317, 0.001462, 0.004883], [2.474499, 1.432004, 2.015833], [2.476555, 0.006062, 4.028529], [2.47416, 1.431808, 6.030233], [2.476555, 0.006062, 8.031937], [2.474499, 1.432004, 10.044633], [1.255022, 2.180892, 0.004883], [1.237321, 3.575745, 2.018618], [1.240625, 2.146756, 4.028529], [1.23656, 3.572641, 6.030233], [1.240625, 2.146756, 8.031937], [1.237321, 3.575745, 10.041848], [0.000944, 4.288553, 0.004883], [0.000944, 5.710888, 2.016001], [0.000944, 4.284505, 4.024617], [0.000944, 5.710888, 6.030233], [0.000944, 4.284505, 8.035849], [0.000944, 5.710888, 10.044465], [-1.230834, 6.422056, 0.004883], [-1.229956, 7.849193, 2.018618], [-1.23434, 6.42408, 4.024617], [-1.233024, 7.850086, 6.030233], [-1.23434, 6.42408, 8.035849], [-1.229956, 7.849193, 10.041848], [4.943344, 0.002695, 0.004883], [4.943344, 1.429527, 2.012941], [4.943344, 0.004895, 4.023919], [4.943344, 1.431066, 6.030233], [4.943344, 0.004895, 8.036548], [4.943344, 1.429527, 10.047525], [3.711586, 2.146237, 0.004883], [3.706776, 3.571325, 2.012941], [3.709204, 2.144861, 4.021365], [3.708109, 3.570556, 6.030233], [3.709204, 2.144861, 8.039101], [3.706776, 3.571325, 10.047525], [2.471103, 4.284741, 0.004883], [2.46822, 5.707726, 2.018618], [2.473009, 4.283641, 4.023919], [2.470528, 5.709937, 6.030233], [2.473009, 4.283641, 8.036548], [2.46822, 5.707726, 10.041848], [1.232723, 6.422056, 0.004883], [1.231844, 7.849193, 2.018618], [1.236228, 6.42408, 4.024617], [1.234913, 7.850086, 6.030233], [1.236228, 6.42408, 8.035849], [1.231844, 7.849193, 10.041848], [7.373371, 0.001462, 0.004883], [7.412189, 1.432004, 2.015833], [7.410133, 0.006062, 4.028529], [7.412528, 1.431808, 6.030233], [7.410133, 0.006062, 8.031937], [7.412189, 1.432004, 10.044633], [6.175102, 2.146237, 0.004883], [6.179912, 3.571325, 2.012941], [6.177484, 2.144861, 4.021365], [6.178579, 3.570556, 6.030233], [6.177484, 2.144861, 8.039101], [6.179912, 3.571325, 10.047525], [4.943344, 4.279704, 0.004883], [4.943344, 5.708169, 2.015833], [4.943344, 4.282454, 4.021365], [4.943344, 5.708561, 6.030233], [4.943344, 4.282454, 8.039101], [4.943344, 5.708169, 10.044633], [3.68505, 6.389823, 0.004883], [3.687197, 7.839147, 2.051578], [3.707414, 6.41936, 4.028529], [3.705904, 7.849948, 6.030233], [3.707414, 6.41936, 8.031937], [3.687197, 7.839147, 10.008888]]}, "relaxed_by_dft_angstrom": {"symbols": ["Ir", "Co", "Co", "Co", "Co", "Co", "Co", "Co", "Co", "Co", "Co", "Co", "Co", "Co", "Co", "Co", "Co", "Co", "Co", "Co", "Co", "Co", "Co", "Co", "Co", "Co", "Co", "Co", "Co", "Co", "Co", "Co", "Co", "Co", "Co", "Co", "Co", "Co", "Co", "Co", "Co", "Co", "Co", "Co", "Co", "Co", "Co", "Co", "Co", "Co", "Co", "Co", "Co", "Co", "Co", "Co", "Co", "Co", "Co", "Co", "Co", "Co", "Co", "Co", "Co", "Co", "Co", "Co", "Co", "Co", "Co", "Co", "Co", "Co", "Co", "Co", "Co", "Co", "Co", "Co", "Co", "Co", "Co", "Co", "Co", "Co", "Co", "Co", "Co", "Co", "Co", "Co", "Co", "Co", "Co", "Co"], "cell": [[9.8848, 0.0, 0.0], [-4.9424, 8.560488, 0.0], [0.0, 0.0, 12.0507]], "positions": [[0.000944, 0.003896, 0.004883], [0.000944, 1.456556, 2.056887], [0.000944, 0.003896, 4.028108], [0.000944, 1.434234, 6.030233], [0.000944, 0.003896, 8.032358], [0.000944, 1.456556, 10.003579], [-1.254725, 2.188878, 0.004883], [-1.235446, 3.577123, 2.018699], [-1.240626, 2.147524, 4.03137], [-1.234465, 3.575361, 6.030233], [-1.240626, 2.147524, 8.029096], [-1.235446, 3.577123, 10.041767], [-2.470645, 4.283916, 0.004883], [-2.465146, 5.707025, 2.018699], [-2.472228, 4.283002, 4.02461], [-2.466181, 5.708757, 6.030233], [-2.472228, 4.283002, 8.035857], [-2.465146, 5.707025, 10.041767], [-3.677041, 6.384452, 0.004883], [-3.683416, 7.838055, 2.056887], [-3.705805, 6.417339, 4.03137], [-3.702747, 7.849215, 6.030233], [-3.705805, 6.417339, 8.029096], [-3.683416, 7.838055, 10.003579], [2.521028, -0.001153, 0.004883], [2.473668, 1.431524, 2.010423], [2.478165, 0.007314, 4.03137], [2.473846, 1.431627, 6.030233], [2.478165, 0.007314, 8.029096], [2.473668, 1.431524, 10.050043], [1.256614, 2.188878, 0.004883], [1.237334, 3.577123, 2.018699], [1.242515, 2.147524, 4.03137], [1.236353, 3.575361, 6.030233], [1.242515, 2.147524, 8.029096], [1.237334, 3.577123, 10.041767], [0.000944, 4.294088, 0.004883], [0.000944, 5.710888, 2.020886], [0.000944, 4.282843, 4.025746], [0.000944, 5.710888, 6.030233], [0.000944, 4.282843, 8.03472], [0.000944, 5.710888, 10.03958], [-1.226041, 6.419288, 0.004883], [-1.228755, 7.848516, 2.018699], [-1.23578, 6.424911, 4.025746], [-1.230773, 7.848547, 6.030233], [-1.23578, 6.424911, 8.03472], [-1.228755, 7.848516, 10.041767], [4.943344, 0.004345, 0.004883], [4.943344, 1.430031, 2.014405], [4.943344, 0.006173, 4.02461], [4.943344, 1.431545, 6.030233], [4.943344, 0.006173, 8.035857], [4.943344, 1.430031, 10.046062], [3.713108, 2.147115, 0.004883], [3.707213, 3.571073, 2.014405], [3.70907, 2.144784, 4.018579], [3.708524, 3.570316, 6.030233], [3.70907, 2.144784, 8.041887], [3.707213, 3.571073, 10.046062], [2.472533, 4.283916, 0.004883], [2.467034, 5.707025, 2.018699], [2.474116, 4.283002, 4.02461], [2.468069, 5.708757, 6.030233], [2.474116, 4.283002, 8.035857], [2.467034, 5.707025, 10.041767], [1.227929, 6.419288, 0.004883], [1.230644, 7.848516, 2.018699], [1.237668, 6.424911, 4.025746], [1.232661, 7.848547, 6.030233], [1.237668, 6.424911, 8.03472], [1.230644, 7.848516, 10.041767], [7.36566, -0.001153, 0.004883], [7.41302, 1.431524, 2.010423], [7.408523, 0.007314, 4.03137], [7.412842, 1.431627, 6.030233], [7.408523, 0.007314, 8.029096], [7.41302, 1.431524, 10.050043], [6.17358, 2.147115, 0.004883], [6.179475, 3.571073, 2.014405], [6.177618, 2.144784, 4.018579], [6.178164, 3.570316, 6.030233], [6.177618, 2.144784, 8.041887], [6.179475, 3.571073, 10.046062], [4.943344, 4.277946, 0.004883], [4.943344, 5.709128, 2.010423], [4.943344, 4.28261, 4.018579], [4.943344, 5.708923, 6.030233], [4.943344, 4.28261, 8.041887], [4.943344, 5.709128, 10.050043], [3.678929, 6.384452, 0.004883], [3.685304, 7.838055, 2.056887], [3.707693, 6.417339, 4.03137], [3.704635, 7.849215, 6.030233], [3.707693, 6.417339, 8.029096], [3.685304, 7.838055, 10.003579]]}}, {"cell": "clean (11-22) twin boundary", "dft_version": "0.2.0", "k_mesh": [5, 5, 2], "energy_eV": -410519.5424346271, "stress_GPa": [[1.3604, -0.0, -0.0], [-0.0, 0.4799, -0.1752], [-0.0, -0.1752, 0.0908]], "total_site_moment_bohr_magnetons": 152.52, "start_made_by": "relaxation in the learned potential PET-OMat", "start_angstrom": {"symbols": ["Co", "Co", "Co", "Co", "Co", "Co", "Co", "Co", "Co", "Co", "Co", "Co", "Co", "Co", "Co", "Co", "Co", "Co", "Co", "Co", "Co", "Co", "Co", "Co", "Co", "Co", "Co", "Co", "Co", "Co", "Co", "Co", "Co", "Co", "Co", "Co", "Co", "Co", "Co", "Co", "Co", "Co", "Co", "Co", "Co", "Co", "Co", "Co", "Co", "Co", "Co", "Co", "Co", "Co", "Co", "Co", "Co", "Co", "Co", "Co", "Co", "Co", "Co", "Co", "Co", "Co", "Co", "Co", "Co", "Co", "Co", "Co", "Co", "Co", "Co", "Co", "Co", "Co", "Co", "Co"], "cell": [[4.280244, 4.716176, -0.0], [-4.280244, 4.716176, -0.0], [0.0, 0.786029, 21.322806]], "positions": [[0.723944, 2.575243, 16.57412], [1.429356, 4.933331, 16.57412], [-1.423323, 6.639956, 17.659697], [-0.703622, 8.998044, 17.659697], [-3.556902, 5.983425, 18.693677], [1.429957, 3.625337, 18.693677], [2.86173, 5.321001, 19.757704], [-0.70843, 7.679089, 19.757704], [0.722395, 4.665199, 20.803039], [-2.849339, 7.023287, 20.803039], [2.862517, 3.218918, 0.538792], [-0.709217, 5.577006, 0.538792], [0.721608, 2.563116, 1.584127], [-2.848552, 4.921204, 1.584127], [-1.41678, 6.616868, 2.648154], [3.570079, 4.25878, 2.648154], [0.716799, 1.244161, 3.682134], [1.4365, 3.602249, 3.682134], [-1.416178, 5.308874, 4.767712], [-0.710766, 7.666962, 4.767712], [3.580911, 5.60091, 15.579038], [-1.427612, 7.958998, 15.579038], [0.703545, 3.863299, 14.423604], [-2.830489, 6.221387, 14.423604], [-1.425213, 7.945922, 13.262714], [-0.701731, 5.587834, 13.262714], [0.724181, 2.568097, 12.275909], [1.429119, 4.926185, 12.275909], [-1.421159, 6.626844, 11.177672], [-0.705785, 8.984932, 11.177672], [0.718963, 1.257273, 10.164159], [1.434337, 3.615361, 10.164159], [-1.415941, 5.31602, 9.065922], [-0.711003, 7.674108, 9.065922], [0.714909, 4.65437, 8.079118], [1.438391, 2.296283, 8.079118], [2.843667, 4.020818, 6.918227], [-0.690367, 6.378906, 6.918227], [1.440789, 2.283207, 5.762793], [-3.567734, 4.641295, 5.762793], [0.723944, 7.291419, 16.57412], [-2.850888, 4.933331, 16.57412], [2.856921, 6.639956, 17.659697], [-0.703622, 4.281868, 17.659697], [0.723342, 5.983425, 18.693677], [1.429957, 8.341513, 18.693677], [-1.418514, 5.321001, 19.757704], [-0.70843, 2.962913, 19.757704], [0.722395, 9.381375, 20.803039], [1.430905, 7.023287, 20.803039], [-1.417727, 3.218918, 0.538792], [-0.709217, 0.86083, 0.538792], [0.721608, 7.279292, 1.584127], [1.431692, 4.921204, 1.584127], [-1.41678, 1.900692, 2.648154], [-0.710165, 4.25878, 2.648154], [0.716799, 5.960337, 3.682134], [-2.843743, 3.602249, 3.682134], [2.864065, 5.308874, 4.767712], [-0.710766, 2.950786, 4.767712], [-0.699333, 5.60091, 15.579038], [-1.427612, 3.242822, 15.579038], [0.703545, 8.579475, 14.423604], [1.449755, 6.221387, 14.423604], [-1.425213, 3.229747, 13.262714], [3.578513, 5.587834, 13.262714], [0.724181, 7.284273, 12.275909], [-2.851125, 4.926185, 12.275909], [2.859085, 6.626844, 11.177672], [-0.705785, 4.268756, 11.177672], [0.718963, 5.973449, 10.164159], [-2.845907, 3.615361, 10.164159], [2.864303, 5.31602, 9.065922], [-0.711003, 2.957932, 9.065922], [-3.565335, 4.65437, 8.079118], [1.438391, 7.012458, 8.079118], [-1.436577, 4.020818, 6.918227], [-0.690367, 1.66273, 6.918227], [1.440789, 6.999383, 5.762793], [0.71251, 4.641295, 5.762793]]}, "relaxed_by_dft_angstrom": {"symbols": ["Co", "Co", "Co", "Co", "Co", "Co", "Co", "Co", "Co", "Co", "Co", "Co", "Co", "Co", "Co", "Co", "Co", "Co", "Co", "Co", "Co", "Co", "Co", "Co", "Co", "Co", "Co", "Co", "Co", "Co", "Co", "Co", "Co", "Co", "Co", "Co", "Co", "Co", "Co", "Co", "Co", "Co", "Co", "Co", "Co", "Co", "Co", "Co", "Co", "Co", "Co", "Co", "Co", "Co", "Co", "Co", "Co", "Co", "Co", "Co", "Co", "Co", "Co", "Co", "Co", "Co", "Co", "Co", "Co", "Co", "Co", "Co", "Co", "Co", "Co", "Co", "Co", "Co", "Co", "Co"], "cell": [[4.280244, 4.716176, 0.0], [-4.280244, 4.716176, 0.0], [0.0, 0.786029, 21.322806]], "positions": [[0.732962, 2.529974, 16.562484], [1.420337, 4.888062, 16.562484], [-1.426936, 6.599823, 17.658093], [-0.700009, 8.957911, 17.658093], [-3.56011, 5.962594, 18.68955], [1.433165, 3.604506, 18.68955], [2.861705, 5.31477, 19.758347], [-0.708406, 7.672858, 19.758347], [0.724321, 4.660887, 20.80102], [-2.851266, 7.018975, 20.80102], [2.864443, 3.22323, 0.540811], [-0.711144, 5.581318, 0.540811], [0.721583, 2.569347, 1.583484], [-2.848528, 4.927435, 1.583484], [-1.419988, 6.637699, 2.652281], [3.573287, 4.279611, 2.652281], [0.713186, 1.284294, 3.683738], [1.440113, 3.642382, 3.683738], [-1.40716, 5.354143, 4.779347], [-0.719785, 7.712231, 4.779347], [3.563577, 5.572901, 15.574572], [-1.410278, 7.930989, 15.574572], [0.697778, 3.814383, 14.421093], [-2.824722, 6.172471, 14.421093], [-1.410593, 7.943969, 13.262418], [-0.716351, 5.585881, 13.262418], [0.733114, 2.537089, 12.284213], [1.420186, 4.895177, 12.284213], [-1.429402, 6.611504, 11.176826], [-0.697543, 8.969592, 11.176826], [0.71072, 1.272613, 10.165005], [1.442579, 3.630701, 10.165005], [-1.407008, 5.347028, 9.057618], [-0.719936, 7.705116, 9.057618], [0.729529, 4.656324, 8.079413], [1.423771, 2.298236, 8.079413], [2.8379, 4.069734, 6.920738], [-0.6846, 6.427822, 6.920738], [1.423455, 2.311216, 5.76726], [-3.5504, 4.669304, 5.76726], [0.732962, 7.24615, 16.562484], [-2.859907, 4.888062, 16.562484], [2.853308, 6.599823, 17.658093], [-0.700009, 4.241735, 17.658093], [0.720134, 5.962594, 18.68955], [1.433165, 8.320682, 18.68955], [-1.418539, 5.31477, 19.758347], [-0.708406, 2.956682, 19.758347], [0.724321, 9.377063, 20.80102], [1.428978, 7.018975, 20.80102], [-1.415801, 3.22323, 0.540811], [-0.711144, 0.865142, 0.540811], [0.721583, 7.285523, 1.583484], [1.431716, 4.927435, 1.583484], [-1.419988, 1.921523, 2.652281], [-0.706957, 4.279611, 2.652281], [0.713186, 6.00047, 3.683738], [-2.840131, 3.642382, 3.683738], [2.873084, 5.354143, 4.779347], [-0.719785, 2.996055, 4.779347], [-0.716667, 5.572901, 15.574572], [-1.410278, 3.214813, 15.574572], [0.697778, 8.530559, 14.421093], [1.455522, 6.172471, 14.421093], [-1.410593, 3.227793, 13.262418], [3.563893, 5.585881, 13.262418], [0.733114, 7.253265, 12.284213], [-2.860058, 4.895177, 12.284213], [2.850842, 6.611504, 11.176826], [-0.697543, 4.253416, 11.176826], [0.71072, 5.988789, 10.165005], [-2.837665, 3.630701, 10.165005], [2.873236, 5.347028, 9.057618], [-0.719936, 2.98894, 9.057618], [-3.550715, 4.656324, 8.079413], [1.423771, 7.014412, 8.079413], [-1.442344, 4.069734, 6.920738], [-0.6846, 1.711646, 6.920738], [1.423455, 7.027392, 5.76726], [0.729844, 4.669304, 5.76726]]}}, {"cell": "(11-22) twin boundary with one Ir", "site": "in place of one Co, 0.0 Å from site 3, with like sites only 2.48 Å apart, 12 neighbours at 2.52–2.58 Å and the next at 3.45, +0.7 µB", "energy_from_the_grain_eV": -0.214, "dft_version": "0.2.0", "k_mesh": [5, 5, 2], "energy_eV": -417336.9313430978, "stress_GPa": [[0.0683, -0.1179, -0.0081], [-0.1179, -0.6124, -0.0621], [-0.0081, -0.0621, -0.998]], "total_site_moment_bohr_magnetons": 151.27, "start_made_by": "relaxation in the learned potential PET-OMat", "start_angstrom": {"symbols": ["Co", "Co", "Co", "Co", "Co", "Co", "Co", "Co", "Co", "Co", "Co", "Co", "Co", "Co", "Co", "Co", "Co", "Co", "Co", "Co", "Co", "Co", "Co", "Co", "Co", "Co", "Co", "Co", "Co", "Co", "Co", "Co", "Co", "Co", "Co", "Co", "Co", "Co", "Co", "Co", "Co", "Co", "Co", "Co", "Co", "Co", "Co", "Co", "Co", "Co", "Co", "Co", "Co", "Co", "Co", "Co", "Co", "Co", "Co", "Co", "Co", "Co", "Co", "Ir", "Co", "Co", "Co", "Co", "Co", "Co", "Co", "Co", "Co", "Co", "Co", "Co", "Co", "Co", "Co", "Co"], "cell": [[4.280244, 4.716176, 0.0], [-4.280244, 4.716176, 0.0], [0.0, 0.786029, 21.322806]], "positions": [[0.745369, 2.527946, 16.58692], [1.421208, 4.873424, 16.609381], [-1.421922, 6.600271, 17.679917], [-0.699861, 8.960011, 17.682023], [-3.558349, 5.961915, 18.711747], [1.436977, 3.600873, 18.715155], [2.863176, 5.314433, 19.777077], [-0.704238, 7.673434, 19.7775], [0.725736, 4.659556, 20.818577], [-2.84792, 7.017527, 20.818698], [2.865815, 3.222253, 0.554335], [-0.707726, 5.580984, 0.554322], [0.722759, 2.568021, 1.594482], [-2.84523, 4.926542, 1.594265], [-1.418569, 6.636318, 2.660155], [3.57646, 4.278384, 2.659669], [0.714451, 1.282284, 3.689131], [1.443606, 3.640679, 3.687778], [-1.405301, 5.352959, 4.781669], [-0.716853, 7.711803, 4.78085], [3.603408, 5.561694, 15.601107], [-1.406212, 7.934101, 15.585144], [0.672564, 3.764515, 14.425932], [-2.812231, 6.168016, 14.426324], [-1.406842, 7.9555, 13.262714], [-0.735798, 5.586315, 13.246985], [0.745744, 2.541491, 12.270558], [1.421786, 4.886309, 12.24669], [-1.424504, 6.619998, 11.165104], [-0.696692, 8.979386, 11.162898], [0.71282, 1.280193, 10.153367], [1.446662, 3.634279, 10.148832], [-1.403585, 5.356257, 9.0481], [-0.715741, 7.7139, 9.048459], [0.731658, 4.663374, 8.072113], [1.426426, 2.304497, 8.071379], [2.839284, 4.072427, 6.917447], [-0.680609, 6.430755, 6.916274], [1.426992, 2.308134, 5.76526], [-3.549055, 4.665418, 5.765838], [0.724525, 7.264038, 16.608889], [-2.851769, 4.891174, 16.593311], [2.858758, 6.601786, 17.676138], [-0.69342, 4.241578, 17.685757], [0.724685, 5.962786, 18.713608], [1.437409, 8.320873, 18.714416], [-1.415873, 5.315848, 19.777955], [-0.70563, 2.955396, 19.777545], [0.725711, 9.37647, 20.818185], [1.432339, 7.018112, 20.818333], [-1.414457, 3.222495, 0.554614], [-0.708058, 0.864639, 0.554358], [0.723113, 7.284287, 1.594349], [1.435008, 4.926449, 1.594062], [-1.418478, 1.919907, 2.660234], [-0.703845, 4.278572, 2.659624], [0.714352, 5.998396, 3.688767], [-2.836458, 3.640987, 3.6879], [2.874972, 5.352794, 4.781462], [-0.716723, 2.995772, 4.780774], [-0.737731, 5.56466, 15.600335], [-1.392519, 3.233708, 15.605621], [0.708748, 8.564965, 14.426106], [1.467648, 6.166989, 14.425717], [-1.393359, 3.255765, 13.24142], [3.6049, 5.583193, 13.246171], [0.723959, 7.278334, 12.247601], [-2.851156, 4.904714, 12.263358], [2.856076, 6.621555, 11.169508], [-0.690015, 4.260931, 11.158936], [0.71636, 5.997071, 10.151244], [-2.833019, 3.638549, 10.149415], [2.875002, 5.354564, 9.049143], [-0.717574, 2.995423, 9.048074], [-3.548304, 4.664955, 8.072583], [1.425845, 7.021882, 8.071065], [-1.441111, 4.072624, 6.917252], [-0.681207, 1.714059, 6.916446], [1.427227, 7.024203, 5.764773], [0.73145, 4.665602, 5.765796]]}, "relaxed_by_dft_angstrom": {"symbols": ["Co", "Co", "Co", "Co", "Co", "Co", "Co", "Co", "Co", "Co", "Co", "Co", "Co", "Co", "Co", "Co", "Co", "Co", "Co", "Co", "Co", "Co", "Co", "Co", "Co", "Co", "Co", "Co", "Co", "Co", "Co", "Co", "Co", "Co", "Co", "Co", "Co", "Co", "Co", "Co", "Co", "Co", "Co", "Co", "Co", "Co", "Co", "Co", "Co", "Co", "Co", "Co", "Co", "Co", "Co", "Co", "Co", "Co", "Co", "Co", "Co", "Co", "Co", "Ir", "Co", "Co", "Co", "Co", "Co", "Co", "Co", "Co", "Co", "Co", "Co", "Co", "Co", "Co", "Co", "Co"], "cell": [[4.280244, 4.716176, 0.0], [-4.280244, 4.716176, 0.0], [0.0, 0.786029, 21.322806]], "positions": [[0.748712, 2.521799, 16.587688], [1.416773, 4.86471, 16.612875], [-1.418425, 6.591592, 17.680337], [-0.702063, 8.954106, 17.684726], [-3.557794, 5.956413, 18.713909], [1.438408, 3.593201, 18.719306], [2.862518, 5.310919, 19.781008], [-0.703199, 7.666124, 19.778889], [0.724921, 4.655175, 20.818588], [-2.846484, 7.012806, 20.820366], [2.864132, 3.222817, 0.555767], [-0.706365, 5.582047, 0.556251], [0.721186, 2.570731, 1.593741], [-2.843849, 4.929606, 1.594853], [-1.421837, 6.638481, 2.659654], [3.57816, 4.280331, 2.6588], [0.712076, 1.291353, 3.688935], [1.444038, 3.650224, 3.688843], [-1.40614, 5.361893, 4.782293], [-0.717987, 7.719886, 4.781189], [3.614537, 5.550639, 15.608411], [-1.403328, 7.935663, 15.589717], [0.673093, 3.749764, 14.428222], [-2.805288, 6.17196, 14.428105], [-1.406898, 7.972458, 13.256508], [-0.740043, 5.599079, 13.24358], [0.748595, 2.541808, 12.271268], [1.414281, 4.885366, 12.241883], [-1.422969, 6.613308, 11.163089], [-0.698542, 8.975135, 11.159745], [0.7122, 1.278799, 10.152467], [1.447688, 3.631074, 10.14439], [-1.403423, 5.352687, 9.042738], [-0.717843, 7.709196, 9.044142], [0.730268, 4.652378, 8.074619], [1.426946, 2.293866, 8.071489], [2.836811, 4.080929, 6.91423], [-0.679647, 6.440161, 6.914606], [1.426196, 2.31841, 5.761562], [-3.550014, 4.675261, 5.761927], [0.72688, 7.26539, 16.617728], [-2.85044, 4.880621, 16.599739], [2.859861, 6.592346, 17.671359], [-0.696129, 4.23211, 17.692973], [0.725123, 5.959052, 18.717819], [1.438574, 8.315449, 18.720473], [-1.416576, 5.31122, 19.781337], [-0.705441, 2.947051, 19.779508], [0.723288, 9.374533, 20.82174], [1.433062, 7.015219, 20.821312], [-1.415754, 3.223738, 0.555318], [-0.706615, 0.864811, 0.555797], [0.721185, 7.287615, 1.593832], [1.435812, 4.928643, 1.592952], [-1.421761, 1.921897, 2.659202], [-0.702054, 4.27973, 2.659033], [0.712288, 6.007103, 3.688322], [-2.83622, 3.64923, 3.688251], [2.874634, 5.361998, 4.782118], [-0.717052, 3.004482, 4.781912], [-0.738295, 5.562217, 15.601471], [-1.39152, 3.233254, 15.610048], [0.70384, 8.57577, 14.427583], [1.472827, 6.178574, 14.427009], [-1.393282, 3.261971, 13.242774], [3.616567, 5.581552, 13.237491], [0.725146, 7.28537, 12.243126], [-2.850116, 4.898954, 12.259618], [2.855152, 6.613081, 11.175497], [-0.693875, 4.252009, 11.154062], [0.713912, 5.998406, 10.146008], [-2.832449, 3.637194, 10.144499], [2.874679, 5.353498, 9.043251], [-0.718781, 2.989524, 9.044848], [-3.551837, 4.657205, 8.072425], [1.425971, 7.013411, 8.070136], [-1.443464, 4.081797, 6.91513], [-0.680701, 1.722835, 6.914614], [1.426665, 7.034087, 5.760396], [0.730544, 4.677179, 5.763595]]}}, {"cell": "(11-22) twin boundary with one Ir", "site": "in place of one Co, 0.0 Å from site 2, with like sites only 2.46 Å apart, 12 neighbours at 2.49–2.56 Å and the next at 3.43, +0.6 µB", "energy_from_the_grain_eV": -0.044, "dft_version": "0.2.0", "k_mesh": [5, 5, 2], "energy_eV": -417336.75806556887, "stress_GPa": [[-0.0471, -0.0115, -0.0119], [-0.0115, -0.8038, 0.0896], [-0.0119, 0.0896, -1.1599]], "total_site_moment_bohr_magnetons": 151.26, "start_made_by": "relaxation in the learned potential PET-OMat", "start_angstrom": {"symbols": ["Co", "Co", "Co", "Co", "Co", "Co", "Co", "Co", "Co", "Co", "Co", "Co", "Co", "Co", "Co", "Co", "Co", "Co", "Co", "Ir", "Co", "Co", "Co", "Co", "Co", "Co", "Co", "Co", "Co", "Co", "Co", "Co", "Co", "Co", "Co", "Co", "Co", "Co", "Co", "Co", "Co", "Co", "Co", "Co", "Co", "Co", "Co", "Co", "Co", "Co", "Co", "Co", "Co", "Co", "Co", "Co", "Co", "Co", "Co", "Co", "Co", "Co", "Co", "Co", "Co", "Co", "Co", "Co", "Co", "Co", "Co", "Co", "Co", "Co", "Co", "Co", "Co", "Co", "Co", "Co"], "cell": [[4.280244, 4.716176, 0.0], [-4.280244, 4.716176, 0.0], [0.0, 0.786029, 21.322806]], "positions": [[0.734105, 2.531456, 16.564483], [1.423373, 4.890279, 16.563888], [-1.425704, 6.601327, 17.657474], [-0.697026, 8.960395, 17.655945], [-3.559178, 5.964966, 18.685824], [1.43682, 3.606765, 18.684381], [2.863162, 5.317802, 19.750667], [-0.704999, 7.67647, 19.749546], [0.726699, 4.662195, 20.789625], [-2.846964, 7.021467, 20.790058], [2.867926, 3.226097, 0.52582], [-0.705496, 5.584023, 0.522703], [0.724779, 2.572611, 1.568796], [-2.847516, 4.930873, 1.567053], [-1.424242, 6.624861, 2.612522], [3.575259, 4.301984, 2.614646], [0.723026, 1.287987, 3.676758], [1.417189, 3.656057, 3.661331], [-1.40848, 5.320602, 4.781997], [-0.715468, 7.71429, 4.792174], [3.566384, 5.574713, 15.579305], [-1.410039, 7.931243, 15.580371], [0.698509, 3.814181, 14.429352], [-2.82231, 6.17161, 14.428803], [-1.409685, 7.944054, 13.273596], [-0.713908, 5.586942, 13.273597], [0.735291, 2.536959, 12.299083], [1.423154, 4.895399, 12.298748], [-1.427336, 6.610423, 11.193921], [-0.694346, 8.968069, 11.195076], [0.712633, 1.269958, 10.187614], [1.445785, 3.629735, 10.18418], [-1.405834, 5.341095, 9.085278], [-0.717282, 7.704195, 9.082978], [0.733787, 4.65289, 8.097954], [1.4243, 2.292426, 8.111132], [2.828113, 4.085203, 6.968469], [-0.689685, 6.403702, 6.972247], [1.378569, 2.316981, 5.801415], [-3.508964, 4.706289, 5.807062], [0.733739, 7.247812, 16.564726], [-2.85692, 4.890355, 16.564188], [2.854161, 6.601694, 17.657438], [-0.696519, 4.243934, 17.655878], [0.72138, 5.964359, 18.685633], [1.436073, 8.32338, 18.684469], [-1.41749, 5.316918, 19.750659], [-0.704866, 2.961014, 19.749548], [0.725502, 9.379928, 20.791631], [1.432533, 7.023801, 20.789186], [-1.413669, 3.227244, 0.528847], [-0.707724, 0.872595, 0.524514], [0.727387, 7.288692, 1.571063], [1.43805, 4.93299, 1.563733], [-1.408523, 1.930222, 2.639858], [-0.700906, 4.285023, 2.634408], [0.740934, 5.984817, 3.661014], [-2.806901, 3.655256, 3.666485], [2.881612, 5.397735, 4.781286], [-0.70795, 3.005584, 4.777982], [-0.714065, 5.574565, 15.579472], [-1.410198, 3.215407, 15.580706], [0.698293, 8.530089, 14.429385], [1.458099, 6.171724, 14.429093], [-1.409494, 3.226857, 13.274126], [3.567068, 5.586847, 13.273111], [0.733992, 7.252327, 12.298904], [-2.856477, 4.893791, 12.2994], [2.852023, 6.610579, 11.195343], [-0.693573, 4.251646, 11.196081], [0.712654, 5.985341, 10.182027], [-2.835106, 3.625713, 10.186509], [2.876807, 5.347452, 9.083493], [-0.716997, 2.987321, 9.081328], [-3.543158, 4.653845, 8.109011], [1.425282, 7.012582, 8.099505], [-1.421687, 4.060266, 6.943561], [-0.684592, 1.707801, 6.947852], [1.468163, 7.028175, 5.792689], [0.741703, 4.688037, 5.774995]]}, "relaxed_by_dft_angstrom": {"symbols": ["Co", "Co", "Co", "Co", "Co", "Co", "Co", "Co", "Co", "Co", "Co", "Co", "Co", "Co", "Co", "Co", "Co", "Co", "Co", "Ir", "Co", "Co", "Co", "Co", "Co", "Co", "Co", "Co", "Co", "Co", "Co", "Co", "Co", "Co", "Co", "Co", "Co", "Co", "Co", "Co", "Co", "Co", "Co", "Co", "Co", "Co", "Co", "Co", "Co", "Co", "Co", "Co", "Co", "Co", "Co", "Co", "Co", "Co", "Co", "Co", "Co", "Co", "Co", "Co", "Co", "Co", "Co", "Co", "Co", "Co", "Co", "Co", "Co", "Co", "Co", "Co", "Co", "Co", "Co", "Co"], "cell": [[4.280244, 4.716176, 0.0], [-4.280244, 4.716176, 0.0], [0.0, 0.786029, 21.322806]], "positions": [[0.733345, 2.523062, 16.56211], [1.422793, 4.882324, 16.562678], [-1.428052, 6.593969, 17.654998], [-0.695692, 8.953288, 17.654863], [-3.562102, 5.965692, 18.684722], [1.439367, 3.606797, 18.683661], [2.861562, 5.317225, 19.750605], [-0.704732, 7.675043, 19.747759], [0.72496, 4.661807, 20.785145], [-2.845214, 7.023704, 20.788881], [2.867409, 3.230692, 0.521921], [-0.704476, 5.589748, 0.517911], [0.726182, 2.582177, 1.566611], [-2.849349, 4.939074, 1.563965], [-1.419977, 6.628069, 2.608464], [3.569901, 4.316723, 2.605869], [0.726948, 1.293171, 3.672831], [1.40681, 3.666008, 3.655737], [-1.400025, 5.316042, 4.776343], [-0.715769, 7.721469, 4.788611], [3.566556, 5.566276, 15.581534], [-1.410691, 7.924274, 15.582801], [0.696171, 3.804173, 14.431037], [-2.820876, 6.162445, 14.431266], [-1.409957, 7.950113, 13.272762], [-0.713797, 5.591286, 13.272247], [0.736072, 2.535295, 12.30293], [1.422159, 4.894064, 12.303277], [-1.43049, 6.605067, 11.197702], [-0.691985, 8.962553, 11.198173], [0.711128, 1.274178, 10.189564], [1.44652, 3.633893, 10.187501], [-1.406237, 5.338196, 9.086507], [-0.719841, 7.703123, 9.08269], [0.736411, 4.644909, 8.105756], [1.423636, 2.284864, 8.114441], [2.834506, 4.092935, 6.972416], [-0.696438, 6.387718, 6.97347], [1.375593, 2.314815, 5.805075], [-3.504823, 4.719032, 5.812267], [0.733283, 7.239308, 16.562712], [-2.857786, 4.881758, 16.562747], [2.852343, 6.594612, 17.65524], [-0.694583, 4.236782, 17.65321], [0.718297, 5.964723, 18.68502], [1.438666, 8.324139, 18.684468], [-1.420108, 5.314182, 19.747213], [-0.703476, 2.961397, 19.747934], [0.724002, 9.379405, 20.786247], [1.432701, 7.028074, 20.786958], [-1.414015, 3.232913, 0.525655], [-0.7063, 0.882681, 0.51894], [0.727517, 7.300602, 1.5711], [1.436721, 4.944318, 1.553036], [-1.409235, 1.937646, 2.636676], [-0.70281, 4.298392, 2.630548], [0.742276, 5.986765, 3.656893], [-2.804876, 3.65964, 3.666875], [2.887308, 5.409756, 4.781835], [-0.703346, 3.013569, 4.776917], [-0.71409, 5.567155, 15.582098], [-1.41113, 3.208134, 15.583807], [0.696738, 8.519683, 14.431656], [1.459989, 6.161775, 14.431957], [-1.409966, 3.231902, 13.274878], [3.567743, 5.59138, 13.271327], [0.734329, 7.250007, 12.304986], [-2.857039, 4.891351, 12.304459], [2.848709, 6.606897, 11.199596], [-0.691876, 4.245172, 11.200625], [0.707271, 5.990961, 10.184043], [-2.833968, 3.628275, 10.189303], [2.876436, 5.348376, 9.091241], [-0.719247, 2.985109, 9.08134], [-3.540702, 4.64188, 8.116881], [1.419046, 7.001628, 8.102218], [-1.41992, 4.056607, 6.942607], [-0.688857, 1.706614, 6.954815], [1.474605, 7.036054, 5.792767], [0.750884, 4.697377, 5.777081]]}}, {"cell": "(11-22) twin boundary with one Ir", "site": "in place of one Co, 0.0 Å from site 5, with like sites only 2.46 Å apart, 12 neighbours at 2.51–2.54 Å and the next at 3.46, +0.7 µB", "energy_from_the_grain_eV": -0.03, "dft_version": "0.2.0", "k_mesh": [5, 5, 2], "energy_eV": -417336.74372486875, "stress_GPa": [[-0.1165, -0.0077, -0.0136], [-0.0077, -0.7955, 0.0144], [-0.0136, 0.0144, -1.1505]], "total_site_moment_bohr_magnetons": 151.28, "start_made_by": "relaxation in the learned potential PET-OMat", "start_angstrom": {"symbols": ["Co", "Co", "Co", "Co", "Co", "Co", "Co", "Co", "Co", "Co", "Co", "Co", "Co", "Co", "Co", "Co", "Co", "Co", "Co", "Co", "Co", "Co", "Co", "Co", "Co", "Co", "Co", "Co", "Co", "Co", "Co", "Co", "Co", "Co", "Co", "Co", "Co", "Co", "Co", "Co", "Co", "Co", "Co", "Co", "Co", "Co", "Co", "Co", "Co", "Co", "Co", "Co", "Co", "Co", "Co", "Ir", "Co", "Co", "Co", "Co", "Co", "Co", "Co", "Co", "Co", "Co", "Co", "Co", "Co", "Co", "Co", "Co", "Co", "Co", "Co", "Co", "Co", "Co", "Co", "Co"], "cell": [[4.280244, 4.716176, 0.0], [-4.280244, 4.716176, 0.0], [0.0, 0.786029, 21.322806]], "positions": [[0.733541, 2.529489, 16.558083], [1.422695, 4.888619, 16.557214], [-1.425839, 6.599481, 17.650417], [-0.697043, 8.958613, 17.648849], [-3.557988, 5.959668, 18.678364], [1.435898, 3.605413, 18.67724], [2.863229, 5.314235, 19.746468], [-0.705666, 7.67676, 19.741425], [0.72996, 4.658338, 20.788798], [-2.845435, 7.01979, 20.780755], [2.877382, 3.225892, 0.529136], [-0.709907, 5.59959, 0.501373], [0.75168, 2.545819, 1.561275], [-2.873706, 4.934664, 1.561141], [-1.415991, 6.677349, 2.657929], [3.585029, 4.281851, 2.656138], [0.72305, 1.288778, 3.696763], [1.479271, 3.638959, 3.711851], [-1.410451, 5.37579, 4.830712], [-0.714935, 7.71709, 4.806286], [3.565455, 5.572441, 15.57235], [-1.410093, 7.929418, 15.573972], [0.698178, 3.81593, 14.423119], [-2.822762, 6.17365, 14.422735], [-1.410215, 7.948815, 13.267334], [-0.713539, 5.591883, 13.26682], [0.734135, 2.542259, 12.292665], [1.423575, 4.900066, 12.292969], [-1.428548, 6.616264, 11.187746], [-0.694038, 8.973975, 11.189021], [0.712484, 1.276602, 10.179897], [1.445305, 3.635321, 10.179461], [-1.404251, 5.350736, 9.075419], [-0.717113, 7.710209, 9.076165], [0.733282, 4.6615, 8.097029], [1.426362, 2.30151, 8.101601], [2.840798, 4.07091, 6.941898], [-0.68024, 6.431255, 6.946664], [1.421535, 2.316958, 5.795625], [-3.545395, 4.675215, 5.792693], [0.733527, 7.246246, 16.558445], [-2.856897, 4.888253, 16.557278], [2.854067, 6.598164, 17.65051], [-0.697426, 4.241585, 17.648818], [0.720679, 5.961573, 18.680122], [1.436907, 8.318961, 18.678137], [-1.415167, 5.313317, 19.742816], [-0.703332, 2.95466, 19.739856], [0.7272, 9.375075, 20.785646], [1.428911, 7.017039, 20.784257], [-1.42131, 3.202795, 0.498486], [-0.704964, 0.864332, 0.522541], [0.730672, 7.283156, 1.579293], [1.469471, 4.934419, 1.563111], [-1.417057, 1.883651, 2.655541], [-0.703144, 4.280153, 2.656732], [0.744047, 6.026551, 3.714834], [-2.868408, 3.636561, 3.716204], [2.885655, 5.353403, 4.80145], [-0.719568, 2.979953, 4.828819], [-0.714764, 5.572543, 15.572763], [-1.409822, 3.212946, 15.573692], [0.698152, 8.532197, 14.423068], [1.457289, 6.173982, 14.422954], [-1.410357, 3.23262, 13.267003], [3.566775, 5.592352, 13.266527], [0.733919, 7.25812, 12.292842], [-2.8569, 4.900084, 12.293358], [2.851896, 6.61598, 11.187649], [-0.694104, 4.258052, 11.188931], [0.712054, 5.992836, 10.18001], [-2.834254, 3.635292, 10.180735], [2.875002, 5.349879, 9.076389], [-0.715809, 2.993924, 9.076121], [-3.548016, 4.65991, 8.100461], [1.427355, 7.018716, 8.104709], [-1.438497, 4.071514, 6.946509], [-0.683192, 1.709662, 6.947845], [1.426493, 7.02846, 5.797325], [0.736268, 4.672266, 5.787829]]}, "relaxed_by_dft_angstrom": {"symbols": ["Co", "Co", "Co", "Co", "Co", "Co", "Co", "Co", "Co", "Co", "Co", "Co", "Co", "Co", "Co", "Co", "Co", "Co", "Co", "Co", "Co", "Co", "Co", "Co", "Co", "Co", "Co", "Co", "Co", "Co", "Co", "Co", "Co", "Co", "Co", "Co", "Co", "Co", "Co", "Co", "Co", "Co", "Co", "Co", "Co", "Co", "Co", "Co", "Co", "Co", "Co", "Co", "Co", "Co", "Co", "Ir", "Co", "Co", "Co", "Co", "Co", "Co", "Co", "Co", "Co", "Co", "Co", "Co", "Co", "Co", "Co", "Co", "Co", "Co", "Co", "Co", "Co", "Co", "Co", "Co"], "cell": [[4.280244, 4.716176, 0.0], [-4.280244, 4.716176, 0.0], [0.0, 0.786029, 21.322806]], "positions": [[0.73339, 2.52105, 16.555015], [1.422564, 4.880608, 16.554669], [-1.427224, 6.59277, 17.648141], [-0.695238, 8.952996, 17.64532], [-3.560115, 5.958645, 18.675067], [1.43747, 3.609187, 18.677164], [2.86377, 5.314102, 19.745609], [-0.704583, 7.679473, 19.737113], [0.73028, 4.663106, 20.789199], [-2.846982, 7.022473, 20.771187], [2.877775, 3.228655, 0.527161], [-0.714169, 5.608958, 0.496321], [0.749688, 2.543266, 1.556812], [-2.878495, 4.936112, 1.555134], [-1.418999, 6.684082, 2.658044], [3.593795, 4.283907, 2.654184], [0.723061, 1.299328, 3.699583], [1.489263, 3.647876, 3.717041], [-1.405034, 5.385685, 4.836438], [-0.717076, 7.716305, 4.809396], [3.566642, 5.562569, 15.572095], [-1.410585, 7.921024, 15.57528], [0.696144, 3.806208, 14.423569], [-2.820899, 6.164677, 14.423853], [-1.410297, 7.955788, 13.265772], [-0.712984, 5.599498, 13.264261], [0.735314, 2.541655, 12.295389], [1.423055, 4.898754, 12.29596], [-1.431759, 6.612348, 11.188878], [-0.691504, 8.969207, 11.192682], [0.709047, 1.281478, 10.180685], [1.448023, 3.641327, 10.177136], [-1.402763, 5.351715, 9.075441], [-0.716971, 7.712122, 9.075915], [0.734857, 4.657623, 8.094934], [1.427592, 2.295098, 8.105209], [2.842588, 4.078318, 6.942279], [-0.680473, 6.440741, 6.953298], [1.420135, 2.32189, 5.796188], [-3.545293, 4.681183, 5.790888], [0.733133, 7.238918, 16.554547], [-2.856612, 4.879489, 16.553631], [2.85122, 6.589087, 17.644144], [-0.696517, 4.233662, 17.644505], [0.718769, 5.959863, 18.675909], [1.439943, 8.320688, 18.678304], [-1.414639, 5.311277, 19.740766], [-0.702436, 2.953392, 19.735425], [0.729186, 9.377, 20.784029], [1.427017, 7.017191, 20.780044], [-1.4185, 3.201986, 0.493194], [-0.705766, 0.874814, 0.519534], [0.732266, 7.282607, 1.575491], [1.47796, 4.935643, 1.558255], [-1.42178, 1.881098, 2.654155], [-0.700237, 4.281416, 2.659526], [0.742551, 6.038571, 3.720372], [-2.87816, 3.645258, 3.726384], [2.884626, 5.356111, 4.80226], [-0.730405, 2.977142, 4.841539], [-0.714316, 5.563768, 15.573994], [-1.410067, 3.204403, 15.574319], [0.69636, 8.522012, 14.423289], [1.459495, 6.164016, 14.423788], [-1.410155, 3.239748, 13.264632], [3.567422, 5.600282, 13.263239], [0.735011, 7.256907, 12.295932], [-2.857497, 4.899252, 12.297501], [2.84889, 6.611919, 11.188081], [-0.69113, 4.253044, 11.191695], [0.708889, 5.996988, 10.180774], [-2.831086, 3.64206, 10.182356], [2.875822, 5.349061, 9.075769], [-0.714187, 2.995949, 9.073329], [-3.545638, 4.654956, 8.105228], [1.429187, 7.014366, 8.115435], [-1.441382, 4.079288, 6.949903], [-0.681678, 1.713037, 6.955018], [1.421393, 7.027938, 5.808866], [0.733074, 4.666277, 5.781544]]}}, {"cell": "clean (10-13) twin boundary", "dft_version": "0.2.0", "k_mesh": [5, 4, 2], "energy_eV": -492624.10364061885, "stress_GPa": [[1.2645, -0.041, 0.0491], [-0.041, -0.2056, 0.6245], [0.0491, 0.6245, -1.3736]], "total_site_moment_bohr_magnetons": 182.85, "start_made_by": "relaxation in the learned potential PET-OMat", "start_angstrom": {"symbols": ["Co", "Co", "Co", "Co", "Co", "Co", "Co", "Co", "Co", "Co", "Co", "Co", "Co", "Co", "Co", "Co", "Co", "Co", "Co", "Co", "Co", "Co", "Co", "Co", "Co", "Co", "Co", "Co", "Co", "Co", "Co", "Co", "Co", "Co", "Co", "Co", "Co", "Co", "Co", "Co", "Co", "Co", "Co", "Co", "Co", "Co", "Co", "Co", "Co", "Co", "Co", "Co", "Co", "Co", "Co", "Co", "Co", "Co", "Co", "Co", "Co", "Co", "Co", "Co", "Co", "Co", "Co", "Co", "Co", "Co", "Co", "Co", "Co", "Co", "Co", "Co", "Co", "Co", "Co", "Co", "Co", "Co", "Co", "Co", "Co", "Co", "Co", "Co", "Co", "Co", "Co", "Co", "Co", "Co", "Co", "Co"], "cell": [[7.4136, -0.0, -0.0], [-1.2356, 7.573413, -0.0], [-1.215007, 3.408036, 18.323157]], "positions": [[-0.071308, 6.622977, 14.481164], [2.400143, 10.134631, 14.23582], [1.165683, 8.470798, 15.61734], [-0.070311, 4.372035, 15.399248], [2.402095, 10.296046, 16.721732], [1.16606, 6.199172, 16.549107], [-0.068477, 4.54036, 17.865821], [-0.068237, 8.03134, 17.679883], [2.383431, 2.960263, 0.669732], [2.383671, 6.451243, 0.483794], [1.149134, 4.792431, 1.800508], [-0.086902, 0.695556, 1.627882], [2.385504, 6.619567, 2.950367], [1.149511, 2.520805, 2.732275], [-0.084949, 0.856972, 4.113794], [2.386501, 4.368625, 3.86845], [3.635179, 8.303129, 13.210129], [1.162331, 4.779273, 13.293184], [-0.075213, 2.949952, 12.064503], [-0.074289, 6.498415, 12.054003], [1.15883, 4.775444, 10.830948], [1.159183, 8.288173, 10.879035], [2.392717, 6.615387, 9.615849], [1.15929, 2.550564, 9.904503], [1.155904, 8.441039, 8.445111], [-0.077523, 4.376215, 8.733765], [1.156011, 2.70343, 7.470579], [1.156364, 6.216159, 7.518666], [2.389483, 4.493188, 6.295611], [2.390407, 8.041651, 6.285111], [1.152863, 6.21233, 5.05643], [1.151215, 2.688474, 5.139485], [2.399892, 6.622977, 14.481164], [4.871343, 10.134631, 14.23582], [3.636883, 8.470798, 15.61734], [2.400889, 4.372035, 15.399248], [4.873295, 10.296046, 16.721732], [3.63726, 6.199172, 16.549107], [2.402723, 4.54036, 17.865821], [2.402963, 8.03134, 17.679883], [4.854631, 2.960263, 0.669732], [4.854871, 6.451243, 0.483794], [3.620334, 4.792431, 1.800508], [2.384298, 0.695556, 1.627882], [4.856704, 6.619567, 2.950367], [3.620711, 2.520805, 2.732275], [2.386251, 0.856972, 4.113794], [4.857701, 4.368625, 3.86845], [-1.307221, 8.303129, 13.210129], [3.633531, 4.779273, 13.293184], [2.395987, 2.949952, 12.064503], [2.396911, 6.498415, 12.054003], [3.63003, 4.775444, 10.830948], [3.630383, 8.288173, 10.879035], [4.863917, 6.615387, 9.615849], [3.63049, 2.550564, 9.904503], [3.627104, 8.441039, 8.445111], [2.393677, 4.376215, 8.733765], [3.627211, 2.70343, 7.470579], [3.627564, 6.216159, 7.518666], [4.860683, 4.493188, 6.295611], [4.861607, 8.041651, 6.285111], [3.624063, 6.21233, 5.05643], [3.622415, 2.688474, 5.139485], [4.871092, 6.622977, 14.481164], [-0.071057, 10.134631, 14.23582], [-1.305517, 8.470798, 15.61734], [4.872089, 4.372035, 15.399248], [-0.069105, 10.296046, 16.721732], [-1.30514, 6.199172, 16.549107], [4.873923, 4.54036, 17.865821], [4.874163, 8.03134, 17.679883], [-0.087769, 2.960263, 0.669732], [-0.087529, 6.451243, 0.483794], [6.091534, 4.792431, 1.800508], [4.855498, 0.695556, 1.627882], [-0.085696, 6.619567, 2.950367], [6.091911, 2.520805, 2.732275], [4.857451, 0.856972, 4.113794], [-0.084699, 4.368625, 3.86845], [1.163979, 8.303129, 13.210129], [6.104731, 4.779273, 13.293184], [4.867187, 2.949952, 12.064503], [4.868111, 6.498415, 12.054003], [6.10123, 4.775444, 10.830948], [-1.312017, 8.288173, 10.879035], [-0.078483, 6.615387, 9.615849], [6.10169, 2.550564, 9.904503], [-1.315296, 8.441039, 8.445111], [4.864877, 4.376215, 8.733765], [6.098411, 2.70343, 7.470579], [6.098764, 6.216159, 7.518666], [-0.081717, 4.493188, 6.295611], [-0.080793, 8.041651, 6.285111], [6.095263, 6.21233, 5.05643], [6.093615, 2.688474, 5.139485]]}, "relaxed_by_dft_angstrom": {"symbols": ["Co", "Co", "Co", "Co", "Co", "Co", "Co", "Co", "Co", "Co", "Co", "Co", "Co", "Co", "Co", "Co", "Co", "Co", "Co", "Co", "Co", "Co", "Co", "Co", "Co", "Co", "Co", "Co", "Co", "Co", "Co", "Co", "Co", "Co", "Co", "Co", "Co", "Co", "Co", "Co", "Co", "Co", "Co", "Co", "Co", "Co", "Co", "Co", "Co", "Co", "Co", "Co", "Co", "Co", "Co", "Co", "Co", "Co", "Co", "Co", "Co", "Co", "Co", "Co", "Co", "Co", "Co", "Co", "Co", "Co", "Co", "Co", "Co", "Co", "Co", "Co", "Co", "Co", "Co", "Co", "Co", "Co", "Co", "Co", "Co", "Co", "Co", "Co", "Co", "Co", "Co", "Co", "Co", "Co", "Co", "Co"], "cell": [[7.4136, 0.0, 0.0], [-1.2356, 7.573413, 0.0], [-1.215007, 3.408036, 18.323157]], "positions": [[-0.06932, 6.64885, 14.47396], [2.400984, 10.188951, 14.239893], [1.166637, 8.493924, 15.610114], [-0.069882, 4.396785, 15.414468], [2.402877, 10.306472, 16.720107], [1.166482, 6.215333, 16.553379], [-0.067511, 4.54457, 17.866509], [-0.068581, 8.035026, 17.674411], [2.383775, 2.956576, 0.675203], [2.382705, 6.447033, 0.483105], [1.148712, 4.776269, 1.796236], [-0.087683, 0.68513, 1.629508], [2.385076, 6.594818, 2.935146], [1.148557, 2.497679, 2.739501], [-0.08579, 0.802652, 4.109722], [2.384514, 4.342753, 3.875654], [3.637808, 8.35349, 13.205769], [1.164238, 4.825351, 13.292336], [-0.073833, 2.960245, 12.063854], [-0.073758, 6.544958, 12.053278], [1.159217, 4.806254, 10.841246], [1.15712, 8.32475, 10.874947], [2.392562, 6.612077, 9.636264], [1.158405, 2.586865, 9.895426], [1.156789, 8.404738, 8.454189], [-0.077368, 4.379525, 8.713351], [1.158074, 2.666853, 7.474667], [1.155977, 6.185349, 7.508368], [2.388952, 4.446644, 6.296336], [2.389027, 8.031358, 6.285761], [1.150956, 6.166251, 5.057279], [1.148586, 2.638112, 5.143846], [2.40188, 6.64885, 14.47396], [4.872184, 10.188951, 14.239893], [3.637837, 8.493924, 15.610114], [2.401318, 4.396785, 15.414468], [4.874077, 10.306472, 16.720107], [3.637682, 6.215333, 16.553379], [2.403689, 4.54457, 17.866509], [2.402619, 8.035026, 17.674411], [4.854975, 2.956576, 0.675203], [4.853905, 6.447033, 0.483105], [3.619912, 4.776269, 1.796236], [2.383517, 0.68513, 1.629508], [4.856276, 6.594818, 2.935146], [3.619757, 2.497679, 2.739501], [2.38541, 0.802652, 4.109722], [4.855714, 4.342753, 3.875654], [-1.304592, 8.35349, 13.205769], [3.635438, 4.825351, 13.292336], [2.397367, 2.960245, 12.063854], [2.397442, 6.544958, 12.053278], [3.630417, 4.806254, 10.841246], [3.62832, 8.32475, 10.874947], [4.863762, 6.612077, 9.636264], [3.629605, 2.586865, 9.895426], [3.627989, 8.404738, 8.454189], [2.393832, 4.379525, 8.713351], [3.629274, 2.666853, 7.474667], [3.627177, 6.185349, 7.508368], [4.860152, 4.446644, 6.296336], [4.860227, 8.031358, 6.285761], [3.622156, 6.166251, 5.057279], [3.619786, 2.638112, 5.143846], [4.87308, 6.64885, 14.47396], [-0.070216, 10.188951, 14.239893], [-1.304563, 8.493924, 15.610114], [4.872518, 4.396785, 15.414468], [-0.068323, 10.306472, 16.720107], [-1.304718, 6.215333, 16.553379], [4.874889, 4.54457, 17.866509], [4.873819, 8.035026, 17.674411], [-0.087425, 2.956576, 0.675203], [-0.088495, 6.447033, 0.483105], [6.091112, 4.776269, 1.796236], [4.854717, 0.68513, 1.629508], [-0.086124, 6.594818, 2.935146], [6.090957, 2.497679, 2.739501], [4.85661, 0.802652, 4.109722], [-0.086686, 4.342753, 3.875654], [1.166608, 8.35349, 13.205769], [6.106638, 4.825351, 13.292336], [4.868567, 2.960245, 12.063854], [4.868642, 6.544958, 12.053278], [6.101617, 4.806254, 10.841246], [-1.31408, 8.32475, 10.874947], [-0.078638, 6.612077, 9.636264], [6.100805, 2.586865, 9.895426], [-1.314411, 8.404738, 8.454189], [4.865032, 4.379525, 8.713351], [6.100474, 2.666853, 7.474667], [6.098377, 6.185349, 7.508368], [-0.082248, 4.446644, 6.296336], [-0.082173, 8.031358, 6.285761], [6.093356, 6.166251, 5.057279], [6.090986, 2.638112, 5.143846]]}}, {"cell": "(10-13) twin boundary with one Ir", "site": "in place of one Co, 0.0 Å from site 4, with like sites only 2.47 Å apart, 12 neighbours at 2.52–2.58 Å and the next at 3.49, +0.7 µB", "energy_from_the_grain_eV": -0.235, "dft_version": "0.2.0", "k_mesh": [5, 4, 2], "energy_eV": -499441.51505788416, "stress_GPa": [[0.2415, -0.0599, 0.0155], [-0.0599, -0.9178, 0.6611], [0.0155, 0.6611, -2.3435]], "total_site_moment_bohr_magnetons": 181.51, "start_made_by": "relaxation in the learned potential PET-OMat", "start_angstrom": {"symbols": ["Co", "Co", "Co", "Co", "Co", "Co", "Co", "Co", "Co", "Co", "Co", "Co", "Co", "Co", "Co", "Co", "Co", "Co", "Co", "Co", "Co", "Co", "Co", "Co", "Co", "Co", "Co", "Co", "Co", "Ir", "Co", "Co", "Co", "Co", "Co", "Co", "Co", "Co", "Co", "Co", "Co", "Co", "Co", "Co", "Co", "Co", "Co", "Co", "Co", "Co", "Co", "Co", "Co", "Co", "Co", "Co", "Co", "Co", "Co", "Co", "Co", "Co", "Co", "Co", "Co", "Co", "Co", "Co", "Co", "Co", "Co", "Co", "Co", "Co", "Co", "Co", "Co", "Co", "Co", "Co", "Co", "Co", "Co", "Co", "Co", "Co", "Co", "Co", "Co", "Co", "Co", "Co", "Co", "Co", "Co", "Co"], "cell": [[7.4136, 0.0, 0.0], [-1.2356, 7.573413, 0.0], [-1.215007, 3.408036, 18.323157]], "positions": [[-0.065044, 6.654002, 14.481402], [2.404634, 10.193487, 14.248126], [1.169096, 8.499178, 15.617092], [-0.067041, 4.401426, 15.420123], [2.405017, 10.311406, 16.723196], [1.169386, 6.219994, 16.556325], [-0.066037, 4.54895, 17.866655], [-0.066829, 8.039253, 17.675523], [2.383804, 2.961684, 0.673357], [2.383558, 6.450627, 0.481541], [1.147301, 4.781052, 1.793003], [-0.086324, 0.689887, 1.62625], [2.384891, 6.598034, 2.929812], [1.14681, 2.503591, 2.73529], [-0.086035, 0.802284, 4.106218], [2.378238, 4.348746, 3.869507], [3.644122, 8.357786, 13.218722], [1.166573, 4.829964, 13.302063], [-0.072083, 2.964425, 12.075368], [-0.07242, 6.549062, 12.064568], [1.159457, 4.811415, 10.854213], [1.153116, 8.329217, 10.894206], [2.39157, 6.6164, 9.650776], [1.155775, 2.591779, 9.908885], [1.142384, 8.41872, 8.497058], [-0.077537, 4.378614, 8.72486], [1.15885, 2.670455, 7.482323], [1.139845, 6.170738, 7.532481], [2.385632, 4.45266, 6.301208], [2.388397, 8.049382, 6.28937], [1.134768, 6.15065, 5.042908], [1.143997, 2.639932, 5.145846], [2.406322, 6.653378, 14.482202], [4.875794, 10.193518, 14.247359], [3.640134, 8.498834, 15.61654], [2.40418, 4.401265, 15.419486], [4.87611, 10.310935, 16.722711], [3.641189, 6.219571, 16.556488], [2.405384, 4.549934, 17.865328], [2.404897, 8.038817, 17.676474], [4.856851, 2.961363, 0.673032], [4.855784, 6.450996, 0.481477], [3.620142, 4.781782, 1.793902], [2.383874, 0.68805, 1.622599], [4.858064, 6.596795, 2.928601], [3.620326, 2.503954, 2.730293], [2.371516, 0.814379, 4.077004], [4.860973, 4.347163, 3.868872], [-1.298081, 8.358259, 13.213772], [3.638234, 4.8297, 13.301446], [2.398423, 2.966079, 12.074921], [2.398573, 6.548137, 12.065061], [3.631602, 4.8122, 10.853003], [3.623622, 8.328918, 10.8942], [4.864334, 6.614937, 9.651714], [3.629008, 2.591957, 9.910356], [3.643443, 8.4177, 8.496203], [2.390291, 4.385072, 8.728746], [3.631716, 2.707607, 7.501735], [3.640969, 6.168404, 7.533244], [4.864586, 4.445981, 6.300644], [4.897707, 8.0248, 6.290805], [3.635918, 6.148473, 5.041747], [3.615879, 2.683807, 5.121246], [4.87771, 6.654161, 14.481515], [-0.066629, 10.193544, 14.247631], [-1.301973, 8.499125, 15.61477], [4.875496, 4.401649, 15.419389], [-0.066448, 10.311305, 16.723104], [-1.3014, 6.220082, 16.555944], [4.877589, 4.548894, 17.866328], [4.876234, 8.039094, 17.674595], [-0.086412, 2.96055, 0.672883], [-0.087947, 6.45104, 0.481757], [6.091883, 4.778757, 1.791266], [4.855975, 0.688075, 1.62163], [-0.08786, 6.594498, 2.929494], [6.094034, 2.501246, 2.73472], [4.868851, 0.813387, 4.075893], [-0.089402, 4.3411, 3.874198], [1.173501, 8.357633, 13.219336], [6.109545, 4.83002, 13.302459], [4.870296, 2.965458, 12.075419], [4.870542, 6.548762, 12.064661], [6.103091, 4.809368, 10.855486], [-1.317471, 8.328988, 10.88642], [-0.080947, 6.612376, 9.651629], [6.102377, 2.58954, 9.910142], [-1.312898, 8.404248, 8.465583], [4.872058, 4.383672, 8.729133], [6.105225, 2.668012, 7.483432], [6.098974, 6.179753, 7.520637], [-0.085169, 4.443728, 6.300509], [-0.121646, 8.027731, 6.290211], [6.093518, 6.160953, 5.054491], [6.088414, 2.636668, 5.146123]]}, "relaxed_by_dft_angstrom": {"symbols": ["Co", "Co", "Co", "Co", "Co", "Co", "Co", "Co", "Co", "Co", "Co", "Co", "Co", "Co", "Co", "Co", "Co", "Co", "Co", "Co", "Co", "Co", "Co", "Co", "Co", "Co", "Co", "Co", "Co", "Ir", "Co", "Co", "Co", "Co", "Co", "Co", "Co", "Co", "Co", "Co", "Co", "Co", "Co", "Co", "Co", "Co", "Co", "Co", "Co", "Co", "Co", "Co", "Co", "Co", "Co", "Co", "Co", "Co", "Co", "Co", "Co", "Co", "Co", "Co", "Co", "Co", "Co", "Co", "Co", "Co", "Co", "Co", "Co", "Co", "Co", "Co", "Co", "Co", "Co", "Co", "Co", "Co", "Co", "Co", "Co", "Co", "Co", "Co", "Co", "Co", "Co", "Co", "Co", "Co", "Co", "Co"], "cell": [[7.4136, 0.0, 0.0], [-1.2356, 7.573413, 0.0], [-1.215007, 3.408036, 18.323157]], "positions": [[-0.065448, 6.646826, 14.48064], [2.404872, 10.188615, 14.251274], [1.169261, 8.495624, 15.614977], [-0.066973, 4.397324, 15.423256], [2.404985, 10.310517, 16.719165], [1.168839, 6.216546, 16.560438], [-0.067528, 4.54998, 17.860692], [-0.066847, 8.036814, 17.678154], [2.382824, 2.962844, 0.671394], [2.384063, 6.448339, 0.485373], [1.148412, 4.785337, 1.7863], [-0.085428, 0.691583, 1.632364], [2.386801, 6.608619, 2.922714], [1.147282, 2.507824, 2.737181], [-0.084468, 0.810074, 4.104792], [2.378416, 4.357835, 3.868435], [3.644086, 8.346691, 13.226623], [1.167848, 4.818226, 13.296736], [-0.072683, 2.953876, 12.078975], [-0.07296, 6.54038, 12.067991], [1.158271, 4.801391, 10.860642], [1.147363, 8.325922, 10.897853], [2.391548, 6.618887, 9.654812], [1.152586, 2.59091, 9.906583], [1.142882, 8.428964, 8.502358], [-0.081525, 4.375441, 8.725637], [1.158694, 2.678393, 7.483941], [1.136489, 6.178419, 7.52969], [2.382536, 4.471891, 6.300739], [2.388525, 8.035054, 6.289529], [1.134141, 6.160609, 5.04558], [1.148772, 2.650437, 5.14504], [2.406372, 6.644226, 14.480718], [4.875668, 10.187137, 14.250462], [3.639401, 8.495156, 15.61505], [2.403157, 4.396283, 15.425251], [4.87707, 10.30998, 16.717397], [3.640699, 6.216195, 16.560158], [2.405999, 4.551209, 17.862074], [2.405157, 8.034828, 17.680395], [4.858681, 2.96292, 0.670735], [4.856051, 6.44959, 0.483589], [3.620704, 4.784613, 1.790357], [2.383077, 0.689476, 1.622842], [4.858153, 6.604236, 2.921364], [3.62108, 2.501652, 2.734711], [2.371218, 0.826115, 4.074762], [4.865241, 4.349178, 3.864988], [-1.297658, 8.348894, 13.215319], [3.63894, 4.818056, 13.295485], [2.398897, 2.953588, 12.074159], [2.397489, 6.539194, 12.06554], [3.629395, 4.802076, 10.858685], [3.623268, 8.324702, 10.897129], [4.861456, 6.613569, 9.655178], [3.626076, 2.585951, 9.904431], [3.643377, 8.428249, 8.499218], [2.388302, 4.390824, 8.728049], [3.62956, 2.724449, 7.503151], [3.643799, 6.174948, 7.529672], [4.869131, 4.458117, 6.299298], [4.90485, 8.028591, 6.290998], [3.638153, 6.156475, 5.044656], [3.618044, 2.70973, 5.111628], [4.877442, 6.646503, 14.480449], [-0.066655, 10.186948, 14.249965], [-1.302056, 8.495774, 15.611545], [4.874468, 4.396714, 15.424206], [-0.06619, 10.310488, 16.719161], [-1.302349, 6.217599, 16.559016], [4.879174, 4.548643, 17.861087], [4.876275, 8.036995, 17.677892], [-0.086066, 2.962641, 0.666748], [-0.087406, 6.452096, 0.481857], [6.093943, 4.783497, 1.785943], [4.856719, 0.688452, 1.622698], [-0.086299, 6.59897, 2.924754], [6.094945, 2.504049, 2.735727], [4.870905, 0.82546, 4.07567], [-0.088731, 4.34081, 3.872716], [1.175269, 8.347109, 13.227044], [6.109569, 4.819395, 13.297279], [4.870849, 2.953438, 12.074786], [4.869416, 6.539637, 12.066868], [6.101566, 4.800095, 10.861635], [-1.318893, 8.32163, 10.88202], [-0.080323, 6.608697, 9.653008], [6.099845, 2.587274, 9.908407], [-1.312457, 8.408124, 8.466729], [4.871247, 4.381538, 8.731201], [6.104493, 2.674725, 7.484175], [6.097672, 6.183295, 7.521708], [-0.084196, 4.45499, 6.298625], [-0.128226, 8.030981, 6.291863], [6.093544, 6.167893, 5.053657], [6.090804, 2.646126, 5.144507]]}}, {"cell": "(10-13) twin boundary with one Ir", "site": "in place of one Co, 0.0 Å from site 3, with like sites only 2.47 Å apart, 12 neighbours at 2.47–2.56 Å and the next at 3.44, +0.7 µB", "energy_from_the_grain_eV": -0.035, "dft_version": "0.2.0", "k_mesh": [5, 4, 2], "energy_eV": -499441.3145891589, "stress_GPa": [[0.2284, -0.0556, 0.0117], [-0.0556, -1.329, 0.5114], [0.0117, 0.5114, -2.3702]], "total_site_moment_bohr_magnetons": 181.41, "start_made_by": "relaxation in the learned potential PET-OMat", "start_angstrom": {"symbols": ["Co", "Ir", "Co", "Co", "Co", "Co", "Co", "Co", "Co", "Co", "Co", "Co", "Co", "Co", "Co", "Co", "Co", "Co", "Co", "Co", "Co", "Co", "Co", "Co", "Co", "Co", "Co", "Co", "Co", "Co", "Co", "Co", "Co", "Co", "Co", "Co", "Co", "Co", "Co", "Co", "Co", "Co", "Co", "Co", "Co", "Co", "Co", "Co", "Co", "Co", "Co", "Co", "Co", "Co", "Co", "Co", "Co", "Co", "Co", "Co", "Co", "Co", "Co", "Co", "Co", "Co", "Co", "Co", "Co", "Co", "Co", "Co", "Co", "Co", "Co", "Co", "Co", "Co", "Co", "Co", "Co", "Co", "Co", "Co", "Co", "Co", "Co", "Co", "Co", "Co", "Co", "Co", "Co", "Co", "Co", "Co"], "cell": [[7.4136, 0.0, 0.0], [-1.2356, 7.573413, 0.0], [-1.215007, 3.408036, 18.323157]], "positions": [[-0.06941, 6.641914, 14.483853], [2.402806, 10.19216, 14.237895], [1.150202, 8.476342, 15.638423], [-0.068277, 4.403906, 15.427112], [2.403797, 10.315757, 16.76631], [1.166481, 6.223288, 16.569522], [-0.066112, 4.551177, 17.878443], [-0.069099, 8.043962, 17.694311], [2.383095, 2.963887, 0.68863], [2.380865, 6.45396, 0.499584], [1.148014, 4.781812, 1.809916], [-0.086327, 0.691199, 1.640818], [2.384932, 6.600182, 2.944471], [1.149144, 2.502663, 2.748918], [-0.086447, 0.806392, 4.116472], [2.38372, 4.347109, 3.882749], [3.675403, 8.31898, 13.187864], [1.164644, 4.83136, 13.2959], [-0.071825, 2.963007, 12.060401], [-0.076476, 6.536786, 12.048221], [1.159404, 4.809163, 10.837347], [1.155759, 8.327004, 10.866515], [2.391998, 6.613633, 9.629039], [1.156179, 2.588297, 9.888574], [1.157857, 8.406823, 8.450204], [-0.075141, 4.383481, 8.711305], [1.160341, 2.669204, 7.474499], [1.155962, 6.188197, 7.507932], [2.388538, 4.449802, 6.298404], [2.388828, 8.033558, 6.287008], [1.150561, 6.169439, 5.061636], [1.145464, 2.641092, 5.148025], [2.402327, 6.663878, 14.477785], [4.910803, 10.186579, 14.245683], [3.656285, 8.475848, 15.638164], [2.386173, 4.434068, 15.440453], [4.877581, 10.311125, 16.732992], [3.640237, 6.221924, 16.568247], [2.403624, 4.553651, 17.883878], [2.403849, 8.040575, 17.691452], [4.855994, 2.963455, 0.688179], [4.857595, 6.453534, 0.499206], [3.619734, 4.782462, 1.807952], [2.383717, 0.691541, 1.640441], [4.856475, 6.599918, 2.944411], [3.620306, 2.502578, 2.747118], [2.384647, 0.806546, 4.115967], [4.854719, 4.346832, 3.882601], [-1.298085, 8.34518, 13.213982], [3.637392, 4.88597, 13.282818], [2.385568, 2.972218, 12.031335], [2.393553, 6.54862, 12.041506], [3.631541, 4.811339, 10.833798], [3.624453, 8.324897, 10.864455], [4.865714, 6.616226, 9.632267], [3.630137, 2.588373, 9.884707], [3.629664, 8.406218, 8.449038], [2.394943, 4.381429, 8.710913], [3.632237, 2.669838, 7.473113], [3.628187, 6.187261, 7.507793], [4.860254, 4.449582, 6.298282], [4.860578, 8.033759, 6.288288], [3.622013, 6.169386, 5.061775], [3.616345, 2.641252, 5.146715], [4.88261, 6.65308, 14.483258], [-0.104202, 10.19018, 14.245269], [-1.30125, 8.49294, 15.626743], [4.892424, 4.430263, 15.442964], [-0.067796, 10.312805, 16.732264], [-1.300184, 6.225573, 16.572847], [4.87813, 4.553746, 17.883383], [4.877948, 8.041513, 17.692873], [-0.085761, 2.963296, 0.689602], [-0.087799, 6.454869, 0.495719], [6.091676, 4.781451, 1.809183], [4.855774, 0.689873, 1.641168], [-0.086165, 6.599658, 2.943646], [6.091398, 2.502156, 2.748316], [4.855902, 0.806597, 4.116207], [-0.087781, 4.34684, 3.88323], [1.135273, 8.318461, 13.191112], [6.11079, 4.824872, 13.294833], [4.882617, 2.970187, 12.029158], [4.880029, 6.542479, 12.041548], [6.104616, 4.805012, 10.834856], [-1.314828, 8.331235, 10.881092], [-0.079585, 6.617116, 9.634301], [6.103997, 2.585781, 9.886901], [-1.312741, 8.405726, 8.45414], [4.867327, 4.382421, 8.711086], [6.10367, 2.66951, 7.474411], [6.099364, 6.187855, 7.508345], [-0.082521, 4.449448, 6.298621], [-0.082571, 8.034108, 6.288002], [6.093189, 6.169379, 5.061818], [6.087754, 2.640944, 5.147767]]}, "relaxed_by_dft_angstrom": {"symbols": ["Co", "Ir", "Co", "Co", "Co", "Co", "Co", "Co", "Co", "Co", "Co", "Co", "Co", "Co", "Co", "Co", "Co", "Co", "Co", "Co", "Co", "Co", "Co", "Co", "Co", "Co", "Co", "Co", "Co", "Co", "Co", "Co", "Co", "Co", "Co", "Co", "Co", "Co", "Co", "Co", "Co", "Co", "Co", "Co", "Co", "Co", "Co", "Co", "Co", "Co", "Co", "Co", "Co", "Co", "Co", "Co", "Co", "Co", "Co", "Co", "Co", "Co", "Co", "Co", "Co", "Co", "Co", "Co", "Co", "Co", "Co", "Co", "Co", "Co", "Co", "Co", "Co", "Co", "Co", "Co", "Co", "Co", "Co", "Co", "Co", "Co", "Co", "Co", "Co", "Co", "Co", "Co", "Co", "Co", "Co", "Co"], "cell": [[7.4136, 0.0, 0.0], [-1.2356, 7.573413, 0.0], [-1.215007, 3.408036, 18.323157]], "positions": [[-0.071169, 6.631526, 14.48444], [2.402622, 10.183964, 14.230884], [1.150095, 8.470696, 15.640398], [-0.068986, 4.401018, 15.432094], [2.403266, 10.314603, 16.772111], [1.163665, 6.224607, 16.574753], [-0.066939, 4.550229, 17.881446], [-0.070564, 8.047572, 17.699184], [2.383211, 2.966686, 0.688806], [2.379113, 6.456165, 0.504958], [1.148314, 4.78404, 1.810699], [-0.086451, 0.694181, 1.645014], [2.385117, 6.604461, 2.945754], [1.149556, 2.508508, 2.750275], [-0.086302, 0.812084, 4.117332], [2.383709, 4.354711, 3.882063], [3.682108, 8.304382, 13.18614], [1.168047, 4.819405, 13.294233], [-0.07177, 2.955101, 12.056818], [-0.079145, 6.522637, 12.04977], [1.158744, 4.801293, 10.835614], [1.15537, 8.31767, 10.862413], [2.393588, 6.607806, 9.626143], [1.155808, 2.583804, 9.886221], [1.160388, 8.407844, 8.448684], [-0.075002, 4.385202, 8.710562], [1.161873, 2.671633, 7.47428], [1.156978, 6.194462, 7.503978], [2.389126, 4.455621, 6.297547], [2.388779, 8.03964, 6.286314], [1.149487, 6.178135, 5.064343], [1.145642, 2.649847, 5.145598], [2.402073, 6.663396, 14.474262], [4.916679, 10.179625, 14.242324], [3.656614, 8.471581, 15.639462], [2.382286, 4.438113, 15.449051], [4.876756, 10.312337, 16.729654], [3.638918, 6.225331, 16.575823], [2.403777, 4.555469, 17.8866], [2.403621, 8.046546, 17.688553], [4.856397, 2.966521, 0.689778], [4.858757, 6.455435, 0.504185], [3.619995, 4.787655, 1.807002], [2.383204, 0.6945, 1.644188], [4.856689, 6.60499, 2.945958], [3.62018, 2.508835, 2.747381], [2.384662, 0.81231, 4.116668], [4.854707, 4.354093, 3.881671], [-1.299333, 8.33168, 13.213469], [3.636855, 4.887851, 13.276818], [2.383108, 2.962542, 12.026715], [2.391188, 6.546466, 12.039082], [3.631287, 4.800854, 10.836898], [3.624641, 8.315118, 10.857099], [4.864835, 6.611871, 9.628805], [3.628986, 2.584479, 9.885022], [3.6305, 8.407282, 8.446716], [2.395461, 4.382229, 8.711381], [3.634578, 2.672617, 7.471593], [3.628424, 6.194018, 7.503322], [4.86131, 4.455405, 6.297948], [4.860819, 8.040159, 6.288529], [3.62189, 6.178159, 5.063587], [3.616441, 2.650033, 5.144273], [4.880952, 6.644424, 14.485945], [-0.110923, 10.184045, 14.241504], [-1.30167, 8.48693, 15.626062], [4.894789, 4.43113, 15.454149], [-0.066675, 10.313968, 16.727435], [-1.298951, 6.229491, 16.577659], [4.877991, 4.555046, 17.886018], [4.878853, 8.044089, 17.69764], [-0.086401, 2.96185, 0.693732], [-0.087702, 6.45896, 0.494862], [6.092147, 4.784746, 1.810681], [4.855302, 0.692603, 1.64342], [-0.085776, 6.604256, 2.941008], [6.091217, 2.507896, 2.749632], [4.855726, 0.813062, 4.11677], [-0.087702, 4.353272, 3.884276], [1.125001, 8.304192, 13.190981], [6.107257, 4.812, 13.294522], [4.886799, 2.960978, 12.024871], [4.883805, 6.536309, 12.03779], [6.105236, 4.795875, 10.83195], [-1.313716, 8.323656, 10.878322], [-0.077597, 6.613193, 9.632754], [6.103292, 2.581052, 9.884833], [-1.311061, 8.406417, 8.453179], [4.867179, 4.384287, 8.712147], [6.106825, 2.67215, 7.474011], [6.100069, 6.195172, 7.50505], [-0.08204, 4.455258, 6.298203], [-0.082208, 8.040418, 6.287512], [6.093066, 6.177928, 5.065081], [6.087078, 2.649289, 5.145587]]}}, {"cell": "(10-13) twin boundary with one Ir", "site": "in place of one Co, 0.0 Å from site 9, with like sites only 2.47 Å apart, 12 neighbours at 2.49–2.53 Å and the next at 3.46, +0.6 µB", "energy_from_the_grain_eV": -0.005, "dft_version": "0.2.0", "k_mesh": [5, 4, 2], "energy_eV": -499441.2831678326, "stress_GPa": [[0.1934, -0.0587, 0.0054], [-0.0587, -1.3265, 0.54], [0.0054, 0.54, -2.4536]], "total_site_moment_bohr_magnetons": 181.52, "start_made_by": "relaxation in the learned potential PET-OMat", "start_angstrom": {"symbols": ["Co", "Co", "Co", "Ir", "Co", "Co", "Co", "Co", "Co", "Co", "Co", "Co", "Co", "Co", "Co", "Co", "Co", "Co", "Co", "Co", "Co", "Co", "Co", "Co", "Co", "Co", "Co", "Co", "Co", "Co", "Co", "Co", "Co", "Co", "Co", "Co", "Co", "Co", "Co", "Co", "Co", "Co", "Co", "Co", "Co", "Co", "Co", "Co", "Co", "Co", "Co", "Co", "Co", "Co", "Co", "Co", "Co", "Co", "Co", "Co", "Co", "Co", "Co", "Co", "Co", "Co", "Co", "Co", "Co", "Co", "Co", "Co", "Co", "Co", "Co", "Co", "Co", "Co", "Co", "Co", "Co", "Co", "Co", "Co", "Co", "Co", "Co", "Co", "Co", "Co", "Co", "Co", "Co", "Co", "Co", "Co"], "cell": [[7.4136, 0.0, 0.0], [-1.2356, 7.573413, 0.0], [-1.215007, 3.408036, 18.323157]], "positions": [[-0.065331, 6.702916, 14.459445], [2.405259, 10.186073, 14.238965], [1.174271, 8.500489, 15.615644], [-0.068305, 4.401852, 15.418682], [2.406068, 10.305874, 16.735854], [1.185562, 6.251936, 16.579791], [-0.066234, 4.554746, 17.917642], [-0.066166, 8.040317, 17.690322], [2.386935, 2.966319, 0.692748], [2.387147, 6.453996, 0.503836], [1.149359, 4.78217, 1.810488], [-0.090167, 0.69174, 1.64749], [2.385929, 6.599409, 2.948852], [1.149394, 2.501922, 2.751258], [-0.086808, 0.807298, 4.120132], [2.383597, 4.347066, 3.885373], [3.638443, 8.343327, 13.206875], [1.18462, 4.829374, 13.256432], [-0.072696, 2.961961, 12.055227], [-0.072142, 6.549198, 12.044049], [1.159941, 4.810039, 10.830182], [1.153682, 8.327225, 10.868678], [2.392919, 6.616222, 9.633533], [1.158591, 2.589455, 9.89148], [1.158019, 8.407159, 8.452479], [-0.076072, 4.381535, 8.709857], [1.160888, 2.669619, 7.476234], [1.156529, 6.18822, 7.509751], [2.388754, 4.449913, 6.300724], [2.388948, 8.034223, 6.290284], [1.150728, 6.169691, 5.064531], [1.14519, 2.641937, 5.149989], [2.407433, 6.646575, 14.475898], [4.851783, 10.165353, 14.220519], [3.637357, 8.49071, 15.617805], [2.438741, 4.394209, 15.41992], [4.854369, 10.28341, 16.757882], [3.639831, 6.22489, 16.565118], [2.407709, 4.551289, 17.878939], [2.40639, 8.046322, 17.692272], [4.855221, 2.9638, 0.687376], [4.851736, 6.456186, 0.505294], [3.620843, 4.781988, 1.811228], [2.387945, 0.69152, 1.646881], [4.855486, 6.599613, 2.949589], [3.621072, 2.503735, 2.751226], [2.385048, 0.807195, 4.119689], [4.854635, 4.347594, 3.886314], [-1.307119, 8.356147, 13.194992], [3.638262, 4.825699, 13.286614], [2.401481, 2.962001, 12.05439], [2.401359, 6.545795, 12.045474], [3.632344, 4.809293, 10.836184], [3.626006, 8.328628, 10.874643], [4.863119, 6.616047, 9.634096], [3.629826, 2.588934, 9.892197], [3.629148, 8.40764, 8.455055], [2.396195, 4.382641, 8.712113], [3.631989, 2.669343, 7.476944], [3.627673, 6.188788, 7.510683], [4.859641, 4.449881, 6.30109], [4.859709, 8.03445, 6.290673], [3.621707, 6.169903, 5.065352], [3.616386, 2.641473, 5.150717], [4.875081, 6.652504, 14.476398], [-0.046091, 10.163712, 14.217238], [-1.305178, 8.505835, 15.615303], [4.83922, 4.397686, 15.419667], [-0.046865, 10.282855, 16.757531], [-1.318102, 6.253411, 16.578929], [4.87491, 4.552605, 17.878794], [4.873017, 8.041343, 17.691757], [-0.088345, 2.965814, 0.694037], [-0.087948, 6.45127, 0.505005], [6.089337, 4.782686, 1.810981], [4.855613, 0.693418, 1.642574], [-0.086129, 6.600588, 2.948187], [6.090653, 2.504159, 2.750956], [4.855866, 0.806856, 4.11904], [-0.087673, 4.34747, 3.884168], [1.18464, 8.352088, 13.195383], [6.090688, 4.829798, 13.257405], [4.866652, 2.958417, 12.056102], [4.867863, 6.54931, 12.048019], [6.102248, 4.809924, 10.831334], [-1.316082, 8.327818, 10.868142], [-0.078912, 6.614938, 9.631521], [6.100648, 2.589081, 9.891959], [-1.313312, 8.407244, 8.452249], [4.866023, 4.382612, 8.712304], [6.102578, 2.669654, 7.476659], [6.098561, 6.188086, 7.509956], [-0.082719, 4.449775, 6.299588], [-0.082382, 8.034173, 6.28998], [6.093009, 6.169849, 5.064876], [6.087697, 2.641723, 5.15025]]}, "relaxed_by_dft_angstrom": {"symbols": ["Co", "Co", "Co", "Ir", "Co", "Co", "Co", "Co", "Co", "Co", "Co", "Co", "Co", "Co", "Co", "Co", "Co", "Co", "Co", "Co", "Co", "Co", "Co", "Co", "Co", "Co", "Co", "Co", "Co", "Co", "Co", "Co", "Co", "Co", "Co", "Co", "Co", "Co", "Co", "Co", "Co", "Co", "Co", "Co", "Co", "Co", "Co", "Co", "Co", "Co", "Co", "Co", "Co", "Co", "Co", "Co", "Co", "Co", "Co", "Co", "Co", "Co", "Co", "Co", "Co", "Co", "Co", "Co", "Co", "Co", "Co", "Co", "Co", "Co", "Co", "Co", "Co", "Co", "Co", "Co", "Co", "Co", "Co", "Co", "Co", "Co", "Co", "Co", "Co", "Co", "Co", "Co", "Co", "Co", "Co", "Co"], "cell": [[7.4136, 0.0, 0.0], [-1.2356, 7.573413, 0.0], [-1.215007, 3.408036, 18.323157]], "positions": [[-0.066006, 6.7033, 14.453364], [2.40499, 10.175308, 14.231192], [1.174748, 8.494464, 15.615135], [-0.067914, 4.401121, 15.412336], [2.405885, 10.302504, 16.733306], [1.187216, 6.256446, 16.586893], [-0.066306, 4.554145, 17.924957], [-0.066949, 8.045392, 17.695869], [2.387378, 2.968276, 0.694629], [2.388476, 6.457124, 0.508521], [1.150356, 4.786049, 1.811092], [-0.09152, 0.694274, 1.653349], [2.386329, 6.604614, 2.948662], [1.149452, 2.507594, 2.751455], [-0.087007, 0.813066, 4.123859], [2.383439, 4.355302, 3.885621], [3.636295, 8.326289, 13.212082], [1.185673, 4.819076, 13.252256], [-0.072005, 2.955505, 12.0567], [-0.072503, 6.53972, 12.046686], [1.1595, 4.800975, 10.830054], [1.151739, 8.319127, 10.863547], [2.392989, 6.613355, 9.633406], [1.157295, 2.587792, 9.891306], [1.158677, 8.408735, 8.451358], [-0.076186, 4.382548, 8.708239], [1.162965, 2.674966, 7.477007], [1.15701, 6.195447, 7.50669], [2.389516, 4.456481, 6.299611], [2.389358, 8.040982, 6.291409], [1.150305, 6.178905, 5.066861], [1.144749, 2.651628, 5.147703], [2.404894, 6.633406, 14.481214], [4.844024, 10.151677, 14.215051], [3.636106, 8.484094, 15.617606], [2.443752, 4.386974, 15.419203], [4.854683, 10.278904, 16.758342], [3.639017, 6.222779, 16.567762], [2.406365, 4.55333, 17.875868], [2.408727, 8.052246, 17.695634], [4.854476, 2.962889, 0.690631], [4.850473, 6.460102, 0.510177], [3.620699, 4.781112, 1.81544], [2.388705, 0.69421, 1.652717], [4.855591, 6.603822, 2.948846], [3.620867, 2.509935, 2.753371], [2.38496, 0.813439, 4.12449], [4.855186, 4.355727, 3.886216], [-1.311051, 8.348826, 13.193817], [3.638679, 4.814467, 13.281497], [2.401821, 2.955408, 12.049997], [2.40297, 6.538238, 12.042895], [3.632553, 4.80052, 10.839866], [3.625534, 8.323816, 10.874694], [4.864222, 6.612171, 9.632952], [3.628035, 2.584932, 9.888654], [3.630781, 8.409767, 8.457786], [2.396661, 4.384526, 8.71049], [3.634195, 2.673772, 7.478265], [3.627932, 6.196436, 7.508371], [4.860093, 4.456916, 6.299865], [4.859062, 8.042087, 6.291461], [3.621336, 6.180039, 5.069678], [3.61652, 2.650131, 5.14943], [4.876352, 6.639473, 14.48033], [-0.039136, 10.146103, 14.212489], [-1.30517, 8.502994, 15.610963], [4.833604, 4.390403, 15.419247], [-0.045853, 10.279698, 16.757191], [-1.320994, 6.259597, 16.583701], [4.876042, 4.554302, 17.875403], [4.870629, 8.044013, 17.695564], [-0.088384, 2.967959, 0.696603], [-0.088087, 6.457258, 0.502645], [6.089704, 4.786737, 1.810379], [4.855336, 0.698005, 1.643238], [-0.085895, 6.60728, 2.946989], [6.090788, 2.509908, 2.752346], [4.856046, 0.813518, 4.11839], [-0.087737, 4.356251, 3.882278], [1.1892, 8.342571, 13.191414], [6.090577, 4.82101, 13.251911], [4.8672, 2.949466, 12.056577], [4.865618, 6.5445, 12.046257], [6.101276, 4.801961, 10.831094], [-1.315745, 8.320211, 10.863661], [-0.078941, 6.611049, 9.629818], [6.099976, 2.587406, 9.893349], [-1.311464, 8.409274, 8.452014], [4.865102, 4.383904, 8.710664], [6.104138, 2.674594, 7.478771], [6.098824, 6.196099, 7.506068], [-0.082332, 4.456579, 6.298083], [-0.082102, 8.041061, 6.28931], [6.092431, 6.179723, 5.067318], [6.087935, 2.650865, 5.148782]]}}, {"cell": "clean Σ7(0001) twist boundary", "dft_version": "0.2.0", "k_mesh": [5, 5, 2], "energy_eV": -431046.17620130535, "stress_GPa": [[-1.3442, -0.006, 0.0108], [-0.006, -1.329, -0.0313], [0.0108, -0.0313, -3.2466]], "total_site_moment_bohr_magnetons": 160.09, "start_made_by": "relaxation in the learned potential PET-OMat", "start_angstrom": {"symbols": ["Co", "Co", "Co", "Co", "Co", "Co", "Co", "Co", "Co", "Co", "Co", "Co", "Co", "Co", "Co", "Co", "Co", "Co", "Co", "Co", "Co", "Co", "Co", "Co", "Co", "Co", "Co", "Co", "Co", "Co", "Co", "Co", "Co", "Co", "Co", "Co", "Co", "Co", "Co", "Co", "Co", "Co", "Co", "Co", "Co", "Co", "Co", "Co", "Co", "Co", "Co", "Co", "Co", "Co", "Co", "Co", "Co", "Co", "Co", "Co", "Co", "Co", "Co", "Co", "Co", "Co", "Co", "Co", "Co", "Co", "Co", "Co", "Co", "Co", "Co", "Co", "Co", "Co", "Co", "Co", "Co", "Co", "Co", "Co"], "cell": [[6.178, 2.140122, 0.0], [1.2356, 6.420366, 0.0], [1.2356, -3.56687, 24.167073]], "positions": [[3.109958, 3.232717, 21.205928], [8.099019, 4.728176, 19.216501], [3.102737, -1.06841, 21.168282], [1.842533, -1.735277, 19.167559], [4.30839, 1.082923, 21.205928], [3.066512, 0.329176, 19.167559], [5.570951, 3.195693, 21.205928], [4.329766, 2.503778, 19.193029], [5.565366, -1.063092, 21.180393], [5.607125, 4.547676, 19.216501], [6.792076, 1.072266, 21.168282], [5.461155, 0.375604, 19.216501], [8.036886, 3.227232, 21.168282], [6.844653, 2.497068, 19.167559], [0.62075, 0.366037, 1.018913], [8.038783, 4.641519, 23.182431], [1.853599, 2.504658, 1.017459], [1.856845, -1.771724, 23.183884], [3.093213, 4.64079, 1.018913], [3.09092, 0.359794, 23.183884], [4.332936, 6.784751, 1.018913], [4.329766, 2.503778, 23.198662], [4.329766, 2.503778, 1.002681], [4.326596, -1.777195, 23.182431], [5.568612, 4.647761, 1.017459], [5.56632, 0.366766, 23.182431], [6.802687, 6.77928, 1.017459], [6.805933, 2.502897, 23.183884], [0.560513, 0.27938, 4.984842], [5.549575, 1.774838, 2.995415], [1.814879, 2.510487, 5.033784], [0.622646, 1.780323, 3.033061], [3.198378, 4.631952, 4.984842], [1.867456, 3.935289, 3.033061], [3.052408, 0.459879, 4.984842], [3.094166, 6.070648, 3.02095], [4.329766, 2.503778, 5.008314], [3.088582, 1.811862, 2.995415], [5.593021, 4.678379, 5.033784], [4.351142, 3.924633, 2.995415], [6.816999, 6.742833, 5.033784], [5.556796, 6.075965, 3.033061], [1.35106, -1.677017, 15.078952], [6.196111, 0.234161, 17.068379], [4.862754, 3.838095, 15.116598], [3.460077, 3.582513, 17.117321], [7.140845, 2.893567, 15.078952], [5.698824, 2.717583, 17.117321], [3.261794, -0.125582, 15.078952], [1.858566, -0.349718, 17.091851], [6.800966, 5.357274, 15.104486], [4.126539, -1.165478, 17.068379], [2.90772, 2.2982, 15.116598], [7.609048, 4.162406, 17.068379], [5.218825, 1.375039, 15.116598], [3.830398, 1.211237, 17.117321], [2.564355, 4.742569, 11.098894], [6.095178, 0.264987, 13.102449], [4.855951, 3.824851, 11.100347], [3.448776, 3.620003, 13.100996], [7.151322, 2.913273, 11.098894], [5.736941, 2.708625, 13.100996], [3.273622, -0.144509, 11.098894], [1.858566, -0.349718, 13.086218], [6.800966, 5.357274, 11.115126], [5.38591, 5.152064, 13.102449], [2.922591, 2.298931, 11.100347], [1.508211, 2.094282, 13.102449], [5.210756, 1.387552, 11.100347], [3.803581, 1.182705, 13.100996], [2.463421, 4.773394, 7.132964], [7.308473, 6.684573, 9.122391], [4.829134, 3.796319, 7.084023], [3.440708, 3.632517, 9.084745], [1.050484, 0.84515, 7.132964], [5.751812, 2.709356, 9.084745], [4.532993, 6.173033, 7.132964], [1.858566, -0.349718, 9.096857], [6.800966, 5.357274, 7.109492], [5.397738, 5.133138, 9.122391], [2.960709, 2.289972, 7.084023], [1.518688, 2.113989, 9.122391], [5.199456, 1.425042, 7.084023], [3.796779, 1.169461, 9.084745]]}, "relaxed_by_dft_angstrom": {"symbols": ["Co", "Co", "Co", "Co", "Co", "Co", "Co", "Co", "Co", "Co", "Co", "Co", "Co", "Co", "Co", "Co", "Co", "Co", "Co", "Co", "Co", "Co", "Co", "Co", "Co", "Co", "Co", "Co", "Co", "Co", "Co", "Co", "Co", "Co", "Co", "Co", "Co", "Co", "Co", "Co", "Co", "Co", "Co", "Co", "Co", "Co", "Co", "Co", "Co", "Co", "Co", "Co", "Co", "Co", "Co", "Co", "Co", "Co", "Co", "Co", "Co", "Co", "Co", "Co", "Co", "Co", "Co", "Co", "Co", "Co", "Co", "Co", "Co", "Co", "Co", "Co", "Co", "Co", "Co", "Co", "Co", "Co", "Co", "Co"], "cell": [[6.178, 2.140122, 0.0], [1.2356, 6.420366, 0.0], [1.2356, -3.56687, 24.167073]], "positions": [[3.113488, 3.237392, 21.178122], [8.104955, 4.732617, 19.207993], [3.109112, -1.064983, 21.14821], [1.845696, -1.74068, 19.164713], [4.302576, 1.083643, 21.178122], [3.06961, 0.334617, 19.164713], [5.573234, 3.190298, 21.178122], [4.329766, 2.503778, 19.206269], [5.565366, -1.063092, 21.175832], [5.608003, 4.540315, 19.207993], [6.791856, 1.065032, 21.14821], [5.454341, 0.378523, 19.207993], [8.030731, 3.231041, 21.14821], [6.838393, 2.497031, 19.164713], [0.619379, 0.366729, 1.002921], [8.040153, 4.640826, 23.198422], [1.853692, 2.502887, 0.995248], [1.855358, -1.77269, 23.206095], [3.093298, 4.639257, 1.002921], [3.0925, 0.358989, 23.206095], [4.334221, 6.785591, 1.002921], [4.329766, 2.503778, 23.218346], [4.329766, 2.503778, 0.982997], [4.325311, -1.778036, 23.198422], [5.567032, 4.648567, 0.995248], [5.566234, 0.368299, 23.198422], [6.804175, 6.780246, 0.995248], [6.805841, 2.504668, 23.206095], [0.554578, 0.274939, 4.99335], [5.546044, 1.770163, 3.023222], [1.821139, 2.510525, 5.03663], [0.628802, 1.776515, 3.053133], [3.205192, 4.629032, 4.99335], [1.867677, 3.942524, 3.053133], [3.051529, 0.467241, 4.99335], [3.094166, 6.070648, 3.025511], [4.329766, 2.503778, 4.995074], [3.086298, 1.817257, 3.023222], [5.589923, 4.672939, 5.03663], [4.356956, 3.923913, 3.023222], [6.813837, 6.748235, 5.03663], [5.55042, 6.072539, 3.053133], [1.356725, -1.678507, 15.106758], [6.203522, 0.234343, 17.076887], [4.869883, 3.839346, 15.13667], [3.459219, 3.588715, 17.120167], [7.136722, 2.889405, 15.106758], [5.704623, 2.715225, 17.120167], [3.260251, -0.119931, 15.106758], [1.858566, -0.349718, 17.078611], [6.800966, 5.357274, 15.109048], [4.122676, -1.15915, 17.076887], [2.903072, 2.303748, 15.13667], [7.6055, 4.155896, 17.076887], [5.216344, 1.368239, 15.13667], [3.825457, 1.207394, 17.120167], [2.563706, 4.741177, 11.114885], [6.095826, 0.266379, 13.086458], [4.854928, 3.8263, 11.122559], [3.44701, 3.619842, 13.078785], [7.15044, 2.914531, 11.114885], [5.737685, 2.710235, 13.078785], [3.275152, -0.144374, 11.114885], [1.858566, -0.349718, 13.066533], [6.800966, 5.357274, 11.13481], [5.384381, 5.15193, 13.086458], [2.921848, 2.29732, 11.122559], [1.509092, 2.093025, 13.086458], [5.212523, 1.387713, 11.122559], [3.804604, 1.181256, 13.078785], [2.45601, 4.773212, 7.124457], [7.302807, 6.686062, 9.094585], [4.834076, 3.800162, 7.081176], [3.443188, 3.639317, 9.064674], [1.054032, 0.851659, 7.124457], [5.756461, 2.703808, 9.064674], [4.536856, 6.166706, 7.124457], [1.858566, -0.349718, 9.092295], [6.800966, 5.357274, 7.122733], [5.399281, 5.127486, 9.094585], [2.95491, 2.292331, 7.081176], [1.52281, 2.118151, 9.094585], [5.200313, 1.418841, 7.081176], [3.78965, 1.168209, 9.064674]]}}, {"cell": "Σ7(0001) twist boundary with one Ir", "site": "in place of one Co, 0.0 Å from site 5, with like sites only 2.46 Å apart, 12 neighbours at 2.48–2.54 Å and the next at 3.44, +0.6 µB", "energy_from_the_grain_eV": 0.105, "dft_version": "0.2.0", "k_mesh": [5, 5, 2], "energy_eV": -437863.247640915, "stress_GPa": [[-2.5488, 0.0251, 0.0275], [0.0251, -2.6456, -0.0695], [0.0275, -0.0695, -4.3588]], "total_site_moment_bohr_magnetons": 158.64, "start_made_by": "relaxation in the learned potential PET-OMat", "start_angstrom": {"symbols": ["Ir", "Co", "Co", "Co", "Co", "Co", "Co", "Co", "Co", "Co", "Co", "Co", "Co", "Co", "Co", "Co", "Co", "Co", "Co", "Co", "Co", "Co", "Co", "Co", "Co", "Co", "Co", "Co", "Co", "Co", "Co", "Co", "Co", "Co", "Co", "Co", "Co", "Co", "Co", "Co", "Co", "Co", "Co", "Co", "Co", "Co", "Co", "Co", "Co", "Co", "Co", "Co", "Co", "Co", "Co", "Co", "Co", "Co", "Co", "Co", "Co", "Co", "Co", "Co", "Co", "Co", "Co", "Co", "Co", "Co", "Co", "Co", "Co", "Co", "Co", "Co", "Co", "Co", "Co", "Co", "Co", "Co", "Co", "Co"], "cell": [[6.178, 2.140122, 0.0], [1.2356, 6.420366, 0.0], [1.2356, -3.56687, 24.167073]], "positions": [[3.104153, 3.240011, 21.1799], [8.058652, 4.71859, 19.152517], [3.111236, -1.021441, 21.159353], [1.826878, -1.722328, 19.130509], [4.321073, 1.06148, 21.190093], [3.061356, 0.341223, 19.159324], [5.601331, 3.199069, 21.190239], [4.340388, 2.489142, 19.165452], [5.528536, -1.065268, 21.180971], [5.576697, 4.544005, 19.216221], [6.7656, 1.101807, 21.154466], [5.447294, 0.369657, 19.205984], [8.010009, 3.207446, 21.154062], [6.828508, 2.502416, 19.154323], [0.615362, 0.372974, 1.029232], [8.015057, 4.633465, 23.249393], [1.852327, 2.511297, 1.020563], [1.847884, -1.74301, 23.259595], [3.090436, 4.642864, 1.028282], [3.090972, 0.368996, 23.228349], [4.333962, 6.795467, 1.028466], [4.345036, 2.49918, 23.268902], [4.323258, 2.511337, 1.008258], [4.316576, -1.769312, 23.219052], [5.558521, 4.657205, 1.021806], [5.562277, 0.369218, 23.219493], [6.801108, 6.781972, 1.021716], [6.80119, 2.510912, 23.231115], [0.549847, 0.281309, 5.008062], [5.541848, 1.774768, 3.04262], [1.820699, 2.516212, 5.053655], [0.625871, 1.78338, 3.073351], [3.204976, 4.635294, 5.008265], [1.864997, 3.948615, 3.075058], [3.046112, 0.4727, 5.011104], [3.091036, 6.076682, 3.045114], [4.328281, 2.507979, 5.010744], [3.082696, 1.823388, 3.04556], [5.588507, 4.679135, 5.051716], [4.353942, 3.928562, 3.045351], [6.811407, 6.752142, 5.052143], [5.546106, 6.078762, 3.074353], [1.367347, -1.683089, 15.10023], [6.212203, 0.232042, 17.075509], [4.882672, 3.83779, 15.128623], [3.469245, 3.586457, 17.107355], [7.147324, 2.880854, 15.084673], [5.716432, 2.714139, 17.10118], [3.271872, -0.125719, 15.100453], [1.870102, -0.348367, 17.066244], [6.812247, 5.356597, 15.097425], [4.140435, -1.163329, 17.074888], [2.919426, 2.299766, 15.12121], [7.621807, 4.146534, 17.030203], [5.228346, 1.363626, 15.128693], [3.837581, 1.200375, 17.109507], [2.574106, 4.737724, 11.114445], [6.107108, 0.263969, 13.08131], [4.865418, 3.823513, 11.122316], [3.457559, 3.617373, 13.073771], [7.161117, 2.911168, 11.115364], [5.745662, 2.706615, 13.072003], [3.286004, -0.147571, 11.114427], [1.870665, -0.354716, 13.060076], [6.811246, 5.354386, 11.134761], [5.39516, 5.148395, 13.081444], [2.93276, 2.294224, 11.122668], [1.51965, 2.090202, 13.080044], [5.222934, 1.384558, 11.122541], [3.815218, 1.176171, 13.073791], [2.46441, 4.768743, 7.136088], [7.311383, 6.683216, 9.099923], [4.844312, 3.796689, 7.091263], [3.452675, 3.635978, 9.069817], [1.065682, 0.847747, 7.133839], [5.766621, 2.701484, 9.070564], [4.54706, 6.163404, 7.132626], [1.868131, -0.35269, 9.097354], [6.809052, 5.354878, 7.133376], [5.408059, 5.124427, 9.099318], [2.962513, 2.289379, 7.091706], [1.53176, 2.115396, 9.099845], [5.209071, 1.418204, 7.092871], [3.798653, 1.165152, 9.069827]]}, "relaxed_by_dft_angstrom": {"symbols": ["Ir", "Co", "Co", "Co", "Co", "Co", "Co", "Co", "Co", "Co", "Co", "Co", "Co", "Co", "Co", "Co", "Co", "Co", "Co", "Co", "Co", "Co", "Co", "Co", "Co", "Co", "Co", "Co", "Co", "Co", "Co", "Co", "Co", "Co", "Co", "Co", "Co", "Co", "Co", "Co", "Co", "Co", "Co", "Co", "Co", "Co", "Co", "Co", "Co", "Co", "Co", "Co", "Co", "Co", "Co", "Co", "Co", "Co", "Co", "Co", "Co", "Co", "Co", "Co", "Co", "Co", "Co", "Co", "Co", "Co", "Co", "Co", "Co", "Co", "Co", "Co", "Co", "Co", "Co", "Co", "Co", "Co", "Co", "Co"], "cell": [[6.178, 2.140122, 0.0], [1.2356, 6.420366, 0.0], [1.2356, -3.56687, 24.167073]], "positions": [[3.101362, 3.240391, 21.206456], [8.068367, 4.728298, 19.137864], [3.112649, -1.013876, 21.163892], [1.838426, -1.718084, 19.12932], [4.331028, 1.058573, 21.188449], [3.064529, 0.345932, 19.165281], [5.603543, 3.198391, 21.188953], [4.345764, 2.493031, 19.161173], [5.527256, -1.066665, 21.182775], [5.587018, 4.547243, 19.217933], [6.76735, 1.110842, 21.154734], [5.456178, 0.37388, 19.203049], [8.009579, 3.208663, 21.151856], [6.834211, 2.508122, 19.146275], [0.613796, 0.372404, 1.032089], [8.01617, 4.633468, 23.251402], [1.852787, 2.512957, 1.026533], [1.848254, -1.743552, 23.260609], [3.088742, 4.640003, 1.032813], [3.088708, 0.370324, 23.22013], [4.335419, 6.796974, 1.036231], [4.343621, 2.499761, 23.270075], [4.320117, 2.512499, 1.014587], [4.315637, -1.771493, 23.212187], [5.554459, 4.658401, 1.030327], [5.563396, 0.370709, 23.211238], [6.799373, 6.777926, 1.031069], [6.800545, 2.5116, 23.227967], [0.549696, 0.278127, 5.008299], [5.541258, 1.775023, 3.038095], [1.819643, 2.514554, 5.05645], [0.625714, 1.783822, 3.06869], [3.206808, 4.634733, 5.010615], [1.864396, 3.948838, 3.077518], [3.0442, 0.471894, 5.01329], [3.090536, 6.074648, 3.042263], [4.327369, 2.506066, 5.014087], [3.080918, 1.821098, 3.046574], [5.590382, 4.676374, 5.053419], [4.354583, 3.927015, 3.045393], [6.811554, 6.751054, 5.055948], [5.545922, 6.078354, 3.080994], [1.365194, -1.687504, 15.096369], [6.207538, 0.231399, 17.067777], [4.88092, 3.837025, 15.12589], [3.466401, 3.585488, 17.107646], [7.146926, 2.878069, 15.075879], [5.715615, 2.709538, 17.096843], [3.270096, -0.128431, 15.096972], [1.867062, -0.352005, 17.063057], [6.809794, 5.354209, 15.095629], [4.136416, -1.164615, 17.079951], [2.919603, 2.297593, 15.116988], [7.6149, 4.144389, 17.023659], [5.225037, 1.363224, 15.123779], [3.833674, 1.198104, 17.109401], [2.573679, 4.737115, 11.11128], [6.107329, 0.26315, 13.081633], [4.865862, 3.822652, 11.118028], [3.457863, 3.61607, 13.075115], [7.1607, 2.910257, 11.113485], [5.745284, 2.705223, 13.07456], [3.285137, -0.147986, 11.111158], [1.871231, -0.355541, 13.063222], [6.810673, 5.353436, 11.130904], [5.394923, 5.146734, 13.081983], [2.933035, 2.293925, 11.119244], [1.519472, 2.08951, 13.082283], [5.222468, 1.383788, 11.117697], [3.814204, 1.175261, 13.074582], [2.461367, 4.771177, 7.135566], [7.312026, 6.683276, 9.103896], [4.841239, 3.798249, 7.090894], [3.452282, 3.635704, 9.072919], [1.065763, 0.849781, 7.132188], [5.76638, 2.70233, 9.072203], [4.547132, 6.163781, 7.133915], [1.867681, -0.352315, 9.096703], [6.808228, 5.355587, 7.13376], [5.40771, 5.124946, 9.102499], [2.962771, 2.291032, 7.092237], [1.531193, 2.115154, 9.103072], [5.207784, 1.420055, 7.094055], [3.799176, 1.165841, 9.072478]]}}, {"cell": "Σ7(0001) twist boundary with one Ir", "site": "in place of one Co, 0.0 Å from site 2, with like sites only 2.35 Å apart, 13 neighbours at 2.44–3.05 Å and the next at 3.49, +0.7 µB", "energy_from_the_grain_eV": 0.157, "dft_version": "0.2.0", "k_mesh": [5, 5, 2], "energy_eV": -437863.1945175715, "stress_GPa": [[-2.5872, -0.1384, 0.1242], [-0.1384, -2.4529, -0.2021], [0.1242, -0.2021, -4.3705]], "total_site_moment_bohr_magnetons": 158.59, "start_made_by": "relaxation in the learned potential PET-OMat", "start_angstrom": {"symbols": ["Co", "Co", "Co", "Co", "Co", "Co", "Co", "Co", "Co", "Co", "Co", "Co", "Co", "Co", "Co", "Co", "Co", "Co", "Co", "Co", "Co", "Co", "Co", "Co", "Co", "Co", "Co", "Co", "Co", "Co", "Co", "Co", "Co", "Co", "Co", "Co", "Co", "Co", "Ir", "Co", "Co", "Co", "Co", "Co", "Co", "Co", "Co", "Co", "Co", "Co", "Co", "Co", "Co", "Co", "Co", "Co", "Co", "Co", "Co", "Co", "Co", "Co", "Co", "Co", "Co", "Co", "Co", "Co", "Co", "Co", "Co", "Co", "Co", "Co", "Co", "Co", "Co", "Co", "Co", "Co", "Co", "Co", "Co", "Co"], "cell": [[6.178, 2.140122, 0.0], [1.2356, 6.420366, 0.0], [1.2356, -3.56687, 24.167073]], "positions": [[3.12964, 3.240337, 21.173145], [8.121128, 4.732857, 19.205213], [3.126858, -1.064143, 21.14462], [1.861292, -1.738423, 19.164472], [4.31876, 1.086174, 21.174654], [3.081244, 0.333044, 19.168352], [5.589636, 3.192511, 21.173396], [4.341238, 2.505868, 19.207507], [5.583007, -1.060481, 21.170474], [5.627286, 4.542108, 19.207385], [6.80938, 1.067601, 21.144483], [5.467386, 0.383144, 19.210933], [8.047132, 3.233503, 21.143443], [6.849472, 2.500014, 19.165577], [0.64013, 0.364841, 0.989062], [8.058805, 4.642493, 23.187238], [1.878773, 2.503659, 0.979839], [1.874407, -1.771879, 23.197882], [3.113629, 4.639485, 0.984882], [3.109857, 0.359852, 23.194942], [4.353403, 6.788318, 0.987002], [4.348057, 2.505161, 23.207489], [4.35195, 2.501707, 0.969938], [4.345025, -1.776611, 23.188477], [5.587723, 4.649121, 0.981294], [5.584996, 0.368778, 23.18906], [6.825927, 6.784456, 0.979127], [6.824241, 2.505847, 23.197021], [0.620294, 0.250566, 4.977971], [5.569989, 1.775255, 3.016514], [1.892979, 2.519683, 5.024454], [0.669634, 1.768291, 3.016364], [3.16107, 4.606854, 4.978209], [1.883408, 3.942816, 3.026585], [3.067838, 0.46644, 4.983763], [3.121628, 6.064456, 3.002437], [4.344692, 2.475166, 5.015694], [3.113595, 1.81614, 3.012771], [5.608953, 4.655995, 5.060626], [4.363232, 3.914602, 2.992373], [6.86164, 6.787148, 5.042909], [5.577522, 6.090117, 3.015565], [1.344742, -1.677781, 15.118], [6.19402, 0.230386, 17.081305], [4.857449, 3.838537, 15.148671], [3.447747, 3.584778, 17.124842], [7.12426, 2.889375, 15.118906], [5.696731, 2.711791, 17.128564], [3.248041, -0.118946, 15.118559], [1.849264, -0.350236, 17.084869], [6.786773, 5.357321, 15.120757], [4.106444, -1.162391, 17.084327], [2.888714, 2.303535, 15.148059], [7.589514, 4.15514, 17.086047], [5.203899, 1.368424, 15.148809], [3.815279, 1.20822, 17.127038], [2.546973, 4.748278, 11.140083], [6.08044, 0.267758, 13.10394], [4.838196, 3.829796, 11.14543], [3.4315, 3.621372, 13.096065], [7.134419, 2.916775, 11.138415], [5.722355, 2.712048, 13.095986], [3.256901, -0.141192, 11.135845], [1.843819, -0.347138, 13.084689], [6.786035, 5.36032, 11.155442], [5.368774, 5.154171, 13.102624], [2.904186, 2.298332, 11.146767], [1.492746, 2.094886, 13.103772], [5.194471, 1.389466, 11.1475], [3.78922, 1.183038, 13.096653], [2.448128, 4.785006, 7.139012], [7.289495, 6.693786, 9.122373], [4.787644, 3.78846, 7.175828], [3.410772, 3.64064, 9.10601], [1.012378, 0.858146, 7.137913], [5.737479, 2.703603, 9.09887], [4.517797, 6.179243, 7.145286], [1.840044, -0.343457, 9.107483], [6.812544, 5.375381, 7.173252], [5.381024, 5.136862, 9.122368], [2.939409, 2.282937, 7.108694], [1.504198, 2.114565, 9.118192], [5.188918, 1.417588, 7.108084], [3.773422, 1.1713, 9.089849]]}, "relaxed_by_dft_angstrom": {"symbols": ["Co", "Co", "Co", "Co", "Co", "Co", "Co", "Co", "Co", "Co", "Co", "Co", "Co", "Co", "Co", "Co", "Co", "Co", "Co", "Co", "Co", "Co", "Co", "Co", "Co", "Co", "Co", "Co", "Co", "Co", "Co", "Co", "Co", "Co", "Co", "Co", "Co", "Co", "Ir", "Co", "Co", "Co", "Co", "Co", "Co", "Co", "Co", "Co", "Co", "Co", "Co", "Co", "Co", "Co", "Co", "Co", "Co", "Co", "Co", "Co", "Co", "Co", "Co", "Co", "Co", "Co", "Co", "Co", "Co", "Co", "Co", "Co", "Co", "Co", "Co", "Co", "Co", "Co", "Co", "Co", "Co", "Co", "Co", "Co"], "cell": [[6.178, 2.140122, 0.0], [1.2356, 6.420366, 0.0], [1.2356, -3.56687, 24.167073]], "positions": [[3.128378, 3.239926, 21.174153], [8.12168, 4.733509, 19.20375], [3.125389, -1.065074, 21.14668], [1.860267, -1.738149, 19.161359], [4.318978, 1.086246, 21.178109], [3.082029, 0.332521, 19.168772], [5.589413, 3.192233, 21.176245], [4.341868, 2.507984, 19.206069], [5.582628, -1.059959, 21.170633], [5.628613, 4.541953, 19.207868], [6.809561, 1.067836, 21.147406], [5.465739, 0.38283, 19.210531], [8.046992, 3.232571, 21.144272], [6.850729, 2.498925, 19.164654], [0.640213, 0.359212, 0.987152], [8.059687, 4.642095, 23.180652], [1.879048, 2.501559, 0.979203], [1.875446, -1.773414, 23.193379], [3.112487, 4.634484, 0.98352], [3.109197, 0.358307, 23.188583], [4.35289, 6.784451, 0.987567], [4.35026, 2.504085, 23.200539], [4.352149, 2.496562, 0.96811], [4.34557, -1.777273, 23.179546], [5.588442, 4.645145, 0.989954], [5.585632, 0.368204, 23.186674], [6.826892, 6.77959, 0.977394], [6.824991, 2.50387, 23.193342], [0.627261, 0.23342, 4.974776], [5.570532, 1.768534, 3.010459], [1.893421, 2.507595, 5.02397], [0.671396, 1.758086, 3.005088], [3.155284, 4.593193, 4.982766], [1.883343, 3.935625, 3.02566], [3.065728, 0.458822, 4.987164], [3.124514, 6.055693, 3.001951], [4.346376, 2.465576, 5.013654], [3.114637, 1.808611, 3.006238], [5.620196, 4.644933, 5.064727], [4.358079, 3.908731, 2.983729], [6.853445, 6.776029, 5.042105], [5.57658, 6.085847, 3.01061], [1.3443, -1.67737, 15.115348], [6.196397, 0.23145, 17.08302], [4.85721, 3.838513, 15.147398], [3.449992, 3.585315, 17.123357], [7.124833, 2.889271, 15.118613], [5.697267, 2.713684, 17.130653], [3.249434, -0.119389, 15.11786], [1.849779, -0.348343, 17.087196], [6.787402, 5.358115, 15.121666], [4.107739, -1.15998, 17.085813], [2.889478, 2.303086, 15.146342], [7.590442, 4.157371, 17.084878], [5.204293, 1.36943, 15.147488], [3.816146, 1.209077, 17.129383], [2.549335, 4.751157, 11.14151], [6.080984, 0.268118, 13.108075], [4.839862, 3.829188, 11.14151], [3.432426, 3.622317, 13.099288], [7.133502, 2.919315, 11.140173], [5.722295, 2.711586, 13.100945], [3.256507, -0.139825, 11.133646], [1.844358, -0.34614, 13.091082], [6.788108, 5.362324, 11.152974], [5.369053, 5.154604, 13.104728], [2.905049, 2.300124, 11.150118], [1.491911, 2.095069, 13.108035], [5.192135, 1.389677, 11.14663], [3.788868, 1.182923, 13.101673], [2.448347, 4.798832, 7.137391], [7.290585, 6.703288, 9.128307], [4.772534, 3.798118, 7.191573], [3.403923, 3.645706, 9.116684], [1.003018, 0.88188, 7.124165], [5.737074, 2.707792, 9.101509], [4.521246, 6.191649, 7.152343], [1.839158, -0.333625, 9.103807], [6.810945, 5.390677, 7.183841], [5.380606, 5.144928, 9.131781], [2.938446, 2.293233, 7.105457], [1.504391, 2.116743, 9.123318], [5.191844, 1.431228, 7.095884], [3.77584, 1.180956, 9.093846]]}}, {"cell": "Σ7(0001) twist boundary with one Ir", "site": "in place of one Co, 0.0 Å from site 3, 12 neighbours at 2.47–2.55 Å and the next at 3.47, +0.7 µB", "energy_from_the_grain_eV": 0.158, "dft_version": "0.2.0", "k_mesh": [5, 5, 2], "energy_eV": -437863.19446484867, "stress_GPa": [[-2.5284, 0.0004, 0.0092], [0.0004, -2.5279, -0.0229], [0.0092, -0.0229, -4.353]], "total_site_moment_bohr_magnetons": 158.53, "start_made_by": "relaxation in the learned potential PET-OMat", "start_angstrom": {"symbols": ["Co", "Co", "Co", "Co", "Co", "Co", "Co", "Co", "Co", "Co", "Co", "Co", "Co", "Co", "Co", "Co", "Co", "Co", "Co", "Co", "Co", "Co", "Co", "Co", "Co", "Co", "Co", "Co", "Co", "Co", "Co", "Co", "Co", "Co", "Co", "Co", "Ir", "Co", "Co", "Co", "Co", "Co", "Co", "Co", "Co", "Co", "Co", "Co", "Co", "Co", "Co", "Co", "Co", "Co", "Co", "Co", "Co", "Co", "Co", "Co", "Co", "Co", "Co", "Co", "Co", "Co", "Co", "Co", "Co", "Co", "Co", "Co", "Co", "Co", "Co", "Co", "Co", "Co", "Co", "Co", "Co", "Co", "Co", "Co"], "cell": [[6.178, 2.140122, 0.0], [1.2356, 6.420366, 0.0], [1.2356, -3.56687, 24.167073]], "positions": [[3.115862, 3.238248, 21.173222], [8.107997, 4.734367, 19.207812], [3.111797, -1.064514, 21.143118], [1.848117, -1.739518, 19.165338], [4.304765, 1.084457, 21.173222], [3.07151, 0.335318, 19.165338], [5.575552, 3.190974, 21.173222], [4.33206, 2.50456, 19.207003], [5.56766, -1.06231, 21.171338], [5.61076, 4.539965, 19.207812], [6.793683, 1.065631, 21.143118], [5.455422, 0.379469, 19.207812], [8.0331, 3.232318, 21.143118], [6.840952, 2.497512, 19.165338], [0.622311, 0.372217, 0.984653], [8.042333, 4.641214, 23.188854], [1.85354, 2.503232, 0.980472], [1.857402, -1.771215, 23.194266], [3.091197, 4.638238, 0.984653], [3.094318, 0.359208, 23.194266], [4.340272, 6.783466, 0.984653], [4.33206, 2.50456, 23.207927], [4.33206, 2.50456, 0.969539], [4.327321, -1.77696, 23.188854], [5.570169, 4.651685, 0.980472], [5.568925, 0.369179, 23.188854], [6.80807, 6.779129, 0.980472], [6.80886, 2.505319, 23.194266], [0.616154, 0.285274, 4.971921], [5.567344, 1.764775, 2.988939], [1.798386, 2.495106, 5.053853], [0.626251, 1.784644, 3.043622], [3.169572, 4.676377, 4.971921], [1.86603, 3.935436, 3.043622], [3.032455, 0.411906, 4.971921], [3.09646, 6.07143, 2.985625], [4.33206, 2.50456, 5.019923], [3.073746, 1.804664, 2.988939], [5.59071, 4.703512, 5.053853], [4.35509, 3.94424, 2.988939], [6.842685, 6.735426, 5.053853], [5.561499, 6.073842, 3.043622], [1.359568, -1.677846, 15.118266], [6.207048, 0.234806, 17.083458], [4.872294, 3.840332, 15.147971], [3.461799, 3.589118, 17.12635], [7.138637, 2.889773, 15.118266], [5.706445, 2.715948, 17.12635], [3.262375, -0.118614, 15.118266], [1.86086, -0.348936, 17.084654], [6.80326, 5.358056, 15.121015], [4.12463, -1.157141, 17.083458], [2.90513, 2.304529, 15.147971], [7.606901, 4.15577, 17.083458], [5.218756, 1.368817, 15.147971], [3.827935, 1.208613, 17.12635], [2.566623, 4.744375, 11.137453], [6.098814, 0.266788, 13.103883], [4.858475, 3.8285, 11.146373], [3.449328, 3.620754, 13.095398], [7.154514, 2.913563, 11.137453], [5.74008, 2.710931, 13.095398], [3.275041, -0.14426, 11.137453], [1.86086, -0.348936, 13.084913], [6.80326, 5.358056, 11.157407], [5.38665, 5.153501, 13.103883], [2.922287, 2.298478, 11.146373], [1.510715, 2.093391, 13.103883], [5.215417, 1.386701, 11.146373], [3.806773, 1.181994, 13.095398], [2.470474, 4.765071, 7.138601], [7.312653, 6.682487, 9.120813], [4.837677, 3.822592, 7.146455], [3.443905, 3.640505, 9.099522], [1.042513, 0.846362, 7.138601], [5.759896, 2.705752, 9.099522], [4.540792, 6.182489, 7.138601], [1.86086, -0.348936, 9.106162], [6.80326, 5.358056, 7.14096], [5.401571, 5.136986, 9.120813], [2.937801, 2.283421, 7.146455], [1.517555, 2.114571, 9.120813], [5.220702, 1.407666, 7.146455], [3.79238, 1.167422, 9.099522]]}, "relaxed_by_dft_angstrom": {"symbols": ["Co", "Co", "Co", "Co", "Co", "Co", "Co", "Co", "Co", "Co", "Co", "Co", "Co", "Co", "Co", "Co", "Co", "Co", "Co", "Co", "Co", "Co", "Co", "Co", "Co", "Co", "Co", "Co", "Co", "Co", "Co", "Co", "Co", "Co", "Co", "Co", "Ir", "Co", "Co", "Co", "Co", "Co", "Co", "Co", "Co", "Co", "Co", "Co", "Co", "Co", "Co", "Co", "Co", "Co", "Co", "Co", "Co", "Co", "Co", "Co", "Co", "Co", "Co", "Co", "Co", "Co", "Co", "Co", "Co", "Co", "Co", "Co", "Co", "Co", "Co", "Co", "Co", "Co", "Co", "Co", "Co", "Co", "Co", "Co"], "cell": [[6.178, 2.140122, 0.0], [1.2356, 6.420366, 0.0], [1.2356, -3.56687, 24.167073]], "positions": [[3.114955, 3.237466, 21.177278], [8.108653, 4.736734, 19.207327], [3.11109, -1.064606, 21.144059], [1.848715, -1.738958, 19.163887], [4.305897, 1.084063, 21.177278], [3.070726, 0.335557, 19.163887], [5.575327, 3.19215, 21.177278], [4.33206, 2.50456, 19.206162], [5.56766, -1.06231, 21.172744], [5.612483, 4.538213, 19.207327], [6.793957, 1.066289, 21.144059], [5.453044, 0.378854, 19.207327], [8.033533, 3.231751, 21.144059], [6.841138, 2.496714, 19.163887], [0.62305, 0.374258, 0.984494], [8.042094, 4.640029, 23.185989], [1.852684, 2.503431, 0.981226], [1.856913, -1.770865, 23.186233], [3.08906, 4.637858, 0.984494], [3.09426, 0.35861, 23.186233], [4.341669, 6.781807, 0.984494], [4.33206, 2.50456, 23.199583], [4.33206, 2.50456, 0.975875], [4.326414, -1.776159, 23.185989], [5.57077, 4.652326, 0.981226], [5.570072, 0.369565, 23.185989], [6.808325, 6.778288, 0.981226], [6.809407, 2.505568, 23.186233], [0.618974, 0.273979, 4.974411], [5.569938, 1.761654, 2.97814], [1.793345, 2.497904, 5.055267], [0.625248, 1.783918, 3.04133], [3.177942, 4.684467, 4.974411], [1.86716, 3.934931, 3.04133], [3.021264, 0.415111, 4.974411], [3.09646, 6.07143, 2.978516], [4.33206, 2.50456, 5.026298], [3.069746, 1.803979, 2.97814], [5.595654, 4.706479, 5.055267], [4.356496, 3.948046, 2.97814], [6.842782, 6.729661, 5.055267], [5.561372, 6.075074, 3.04133], [1.35885, -1.678089, 15.116708], [6.208361, 0.233656, 17.085409], [4.872073, 3.840669, 15.146861], [3.462293, 3.588471, 17.12695], [7.138785, 2.890515, 15.116708], [5.705638, 2.715844, 17.12695], [3.262945, -0.119113, 15.116708], [1.86086, -0.348936, 17.08586], [6.80326, 5.358056, 15.121161], [4.124969, -1.15543, 17.085409], [2.904949, 2.30417, 15.146861], [7.605249, 4.155209, 17.085409], [5.219158, 1.36884, 15.146861], [3.828249, 1.209363, 17.12695], [2.566845, 4.745327, 11.138229], [6.098819, 0.266881, 13.107331], [4.858988, 3.826733, 11.143686], [3.450118, 3.620786, 13.100238], [7.155229, 2.912897, 11.138229], [5.739712, 2.710231, 13.100238], [3.274106, -0.144545, 11.138229], [1.86086, -0.348936, 13.090464], [6.80326, 5.358056, 11.157461], [5.386567, 5.153457, 13.107331], [2.92356, 2.299806, 11.143686], [1.510794, 2.093341, 13.107331], [5.213632, 1.38714, 11.143686], [3.806351, 1.182662, 13.100238], [2.468421, 4.758057, 7.132654], [7.315851, 6.683186, 9.129302], [4.833912, 3.825815, 7.148394], [3.442171, 3.637864, 9.103431], [1.037466, 0.851648, 7.132654], [5.758475, 2.708573, 9.103431], [4.547893, 6.184218, 7.132654], [1.86086, -0.348936, 9.099601], [6.80326, 5.358056, 7.14808], [5.399368, 5.139407, 9.129302], [2.936893, 2.278548, 7.148394], [1.516561, 2.111452, 9.129302], [5.225375, 1.409315, 7.148394], [3.795534, 1.167241, 9.103431]]}}], "run_times": ["r²SCAN lattice constants in the DFT code (2 atoms): 114 s on 16 vCPUs (AMD EPYC).", "r²SCAN equation of state in the DFT code (2 atoms): 35 s on 16 vCPUs (AMD EPYC).", "vibrations with the learned potential PET-OMat (96 atoms): 72 s on 16 vCPUs (AMD EPYC).", "search for sites, and vibrations, with the learned potential PET-OMat, 4 runs (80 to 96 atoms): 97 to 259 s each on 16 vCPUs (AMD EPYC, Intel Xeon).", "r²SCAN relaxation, 13 runs (80 to 96 atoms): 153 to 2,374 s each on 60 vCPUs (AMD EPYC).", "search for the boundary's structure with the learned potential PET-OMat, 3 runs (80 to 96 atoms): 78 to 117 s each on 16 vCPUs (Intel Xeon).", "r²SCAN relaxation (84 atoms): 2,105 s on 16 vCPUs (Intel Xeon)."]}